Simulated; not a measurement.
{"series": "XPS shifts: single H atoms in oxygen vacancies in amorphous In–Ga–Zn oxide (In:Ga:Zn = 4:1:1)", "what_changes": "the site", "about": "These values are gathered from the members' own records, and the series may have further members that aren't given here. A pair of members is compared in the methods that have both. The methods disagree on it if two put it in opposite orders, each by more than any stated margin, and it's otherwise too close to tell if one is within that margin. Signs are counted likewise. A percentage is null where the mean size is within the margin. Agreement between methods doesn't show that they're right.", "quantities": [{"quantity": "the change from the perfect film in the mean initial-state shift of the O within 4 Å of the defect at charge −1 (with two electrons trapped on metals), in eV", "methods_and_checks": ["Plane-wave PAW DFT in VASP 6.6.1, with the potentials In_d, Ga_d_GW, Zn, O and H, at 450 eV, in a periodic amorphous cell of about 72 metal atoms, made self-consistent at the one k-point (¼, ¼, ¼). Each run begins with a rough one in PBEsol, which in a charged cell gives a BRMIX warning, as it starts from neutral atoms. Every run is a single point at a structure that r²SCAN relaxed in our DFT code, in a cell that a learned potential had quenched. A defect's structure is a minimum from a search about one site. It needn't be the lowest there, nor its charge the stable one. The cell has one defect for about 100 O, and a uniform background cancels any charge. Its O are matched to the perfect film's by the least movement, which also names any vacant site, and a distance from the defect is from the nearest of that site and its H. r²SCAN and LAK are meta-GGAs, and HSE06 is a screened hybrid. A shift is a core electron's binding energy, as XPS sees it, less its element's mean in the perfect cell. An initial-state shift has no hole, and is that of the depth of r²SCAN's 1s level, for the metals too. A shift with the hole comes from the cost in total energy of taking an electron from one atom's O 1s, In 3d, Ga 2p or Zn 2p shell and out of the cell, while the valence electrons relax, without spin, and the atoms and the other core electrons are held. That cost less the 1s level's depth is set against its mean over eight O, or two atoms of that metal, drawn at random from the perfect cell, and the difference is added to the initial-state shift. A defect's cell is aligned with the perfect one on the levels of the half of the atoms that lie furthest from the defect. The atoms described are any hydroxyl's O, the nearest metal to any H on metal and, where electrons are trapped, the nearby metal or pair of metals whose spheres gain most s electrons in r²SCAN. Beside an H, those must also match the metals that hold the electrons in our DFT code. If that leaves no O or no metal, the most changed one is added, which is that within 4 Å whose 1s level the defect moves most, up or down. In, Ga and Zn count as bonded to O within 2.65, 2.35 and 2.5 Å, and to H within 2.45, 2.2 and 2.25, and H to O within 1.3. An initial-state shift can have the wrong sign beside a defect: in our first 450 or so defects, r²SCAN's hole added 0.4 to 1.0 eV at a hydroxyl, and took 0.3 to 1.0 eV from a metal with trapped electrons, 0.2 ± 0.1 from a hydride's metal and 0.1 ± 0.2 from an O beside a vacancy. Beside a charged defect that was alone, with no free carriers, the shifts would be roughly 0.2 eV higher for each positive charge and lower for each negative one, which can be 100% of them, and that isn't added. The few drawn atoms leave the zero of the shifts with a hole unsure by about 0.04 eV, or 8% of a shift of 0.5 eV. In five defects' cells, a cutoff of 600 eV or four k-points moved r²SCAN's shifts by at most 0.01 eV, or 2% of their mean size. Between gases, such shifts were within about 5% of those of PySCF with all electrons, though each metal had only two or three gases. No larger cell was tried, and no second code has repeated a film. Against hydroxyls' measured O 1s shifts in eight crystalline hydroxides and oxyhydroxides, r²SCAN's were 14% (0.16 eV) off on average, mostly too small, which passes our bar of 25%. LAK's and HSE06's were 12% off. In amorphous InGaZnO₄, ZnGa₂O₄ and ZnAl₂O₄, seven separations of O 1s from a metal's line, less the same in that metal's own oxide, were 92% (0.23 eV) off in r²SCAN, which misses that bar, though the sources themselves scatter by 0.1 to 0.3 eV. The shifts of metal–metal bonds in GaSe and InSe had the right sign and were 33% too small, but are too few for a test. No shift at a vacancy or a hydride was checked."], "members": [{"member": "cell 1, site 134", "note": "Its form is shallow in r²SCAN, and may ionise in a larger cell. Its form is of a sort that in HSE06 is almost never as stable as charge +1, except in Ga-rich films with no In. Its form relaxes to another structure in HSE06.", "r²SCAN": -0.06}, {"member": "cell 1, site 140", "note": "Its form lies over another that a wider search found at its site. Its form is of a sort that in HSE06 is almost never as stable as charge +1, except in Ga-rich films with no In.", "r²SCAN": -0.05}, {"member": "cell 1, site 140, from a later search", "note": "Its form is shallow in r²SCAN, and may ionise in a larger cell. Its form is of a sort that in HSE06 is almost never as stable as charge +1, except in Ga-rich films with no In.", "r²SCAN": -0.09}, {"member": "cell 1, site 98", "note": "Its form is shallow in r²SCAN, and may ionise in a larger cell. Its form lies over another that a wider search found at its site. Its form is of a sort that in HSE06 is almost never as stable as charge +1, except in Ga-rich films with no In.", "r²SCAN": 0.07}, {"member": "cell 1, site 98, from a later search", "note": "Its form is shallow in r²SCAN, and may ionise in a larger cell. Its form leaves a lasting rearrangement of the film. Its form is of a sort that in HSE06 is almost never as stable as charge +1, except in Ga-rich films with no In. Its form relaxes to another structure in HSE06.", "r²SCAN": -0.02}, {"member": "cell 2, site 136", "note": "Its form is shallow in r²SCAN, and may ionise in a larger cell. Its form lies over another that a wider search found at its site. Its form is of a sort that in HSE06 is almost never as stable as charge +1, except in Ga-rich films with no In.", "r²SCAN": -0.04}, {"member": "cell 2, site 167", "note": "Its form is shallow in r²SCAN, and may ionise in a larger cell. Its form is of a sort that in HSE06 is almost never as stable as charge +1, except in Ga-rich films with no In.", "r²SCAN": -0.05}, {"member": "cell 3, site 165", "note": "Its form is shallow in r²SCAN, and may ionise in a larger cell. Its form lies over another that a wider search found at its site. Its form is of a sort that in HSE06 is almost never as stable as charge +1, except in Ga-rich films with no In.", "r²SCAN": -0.18}, {"member": "cell 3, site 84", "note": "Its form leaves a lasting rearrangement of the film. Its form lies over another that a wider search found at its site. Its form is of a sort that in HSE06 is almost never as stable as charge +1, except in Ga-rich films with no In.", "r²SCAN": 0.04}, {"member": "cell 4, site 133", "note": "Its form is shallow in r²SCAN, and may ionise in a larger cell. Its form leaves a lasting rearrangement of the film. Its form lies over another that a wider search found at its site. Its form is of a sort that in HSE06 is almost never as stable as charge +1, except in Ga-rich films with no In.", "r²SCAN": -0.03}, {"member": "cell 4, site 133, from a later search", "note": "Its form is shallow in r²SCAN, and may ionise in a larger cell. Its form is of a sort that in HSE06 is almost never as stable as charge +1, except in Ga-rich films with no In.", "r²SCAN": -0.06}, {"member": "cell 4, site 168", "note": "Its form is shallow in r²SCAN, and may ionise in a larger cell. Its form lies over another that a wider search found at its site. Its form is of a sort that in HSE06 is almost never as stable as charge +1, except in Ga-rich films with no In.", "r²SCAN": -0.02}, {"member": "cell 4, site 98", "note": "Its form lies over another that a wider search found at its site. Its form is of a sort that in HSE06 is almost never as stable as charge +1, except in Ga-rich films with no In.", "r²SCAN": -0.06}, {"member": "cell 5, site 103", "note": "Its form leaves a lasting rearrangement of the film. Its form is of a sort that in HSE06 is almost never as stable as charge +1, except in Ga-rich films with no In.", "r²SCAN": -0.16}, {"member": "cell 5, site 165", "note": "Its form is shallow in r²SCAN, and may ionise in a larger cell. Its form lies over another that a wider search found at its site. Its form is of a sort that in HSE06 is almost never as stable as charge +1, except in Ga-rich films with no In.", "r²SCAN": -0.07}, {"member": "cell 5, site 165, from a later search", "note": "Its form is shallow in r²SCAN, and may ionise in a larger cell. Its form is of a sort that in HSE06 is almost never as stable as charge +1, except in Ga-rich films with no In.", "r²SCAN": -0.1}, {"member": "cell 6, site 173", "note": "Its form is shallow in r²SCAN, and may ionise in a larger cell. Its form leaves a lasting rearrangement of the film. Its form lies over another that a wider search found at its site. Its form is of a sort that in HSE06 is almost never as stable as charge +1, except in Ga-rich films with no In.", "r²SCAN": -0.05}, {"member": "cell 6, site 173, from a later search", "note": "Its form lies over another that a wider search found at its site. Its form is of a sort that in HSE06 is almost never as stable as charge +1, except in Ga-rich films with no In.", "r²SCAN": 0.01}, {"member": "cell 6, site 86", "note": "Its form is shallow in r²SCAN, and may ionise in a larger cell. Its form is of a sort that in HSE06 is almost never as stable as charge +1, except in Ga-rich films with no In.", "r²SCAN": -0.13}, {"member": "cell 7, site 106", "note": "Its form leaves a lasting rearrangement of the film. Its form lies over another that a wider search found at its site. Its form is of a sort that in HSE06 is almost never as stable as charge +1, except in Ga-rich films with no In.", "r²SCAN": -0.07}, {"member": "cell 7, site 164", "note": "Its form is shallow in r²SCAN, and may ionise in a larger cell. Its form is of a sort that in HSE06 is almost never as stable as charge +1, except in Ga-rich films with no In.", "r²SCAN": -0.08}, {"member": "cell 7, site 169", "note": "Its form lies over another that a wider search found at its site. Its form is of a sort that in HSE06 is almost never as stable as charge +1, except in Ga-rich films with no In.", "r²SCAN": -0.04}, {"member": "cell 7, site 169, from a later search", "note": "Its form is shallow in r²SCAN, and may ionise in a larger cell. Its form is of a sort that in HSE06 is almost never as stable as charge +1, except in Ga-rich films with no In.", "r²SCAN": 0.0}]}, {"quantity": "the change from the perfect film in the number of the cell's O with an initial-state shift of over +0.8 eV at charge −1 (with two electrons trapped on metals)", "methods_and_checks": ["Plane-wave PAW DFT in VASP 6.6.1, with the potentials In_d, Ga_d_GW, Zn, O and H, at 450 eV, in a periodic amorphous cell of about 72 metal atoms, made self-consistent at the one k-point (¼, ¼, ¼). Each run begins with a rough one in PBEsol, which in a charged cell gives a BRMIX warning, as it starts from neutral atoms. Every run is a single point at a structure that r²SCAN relaxed in our DFT code, in a cell that a learned potential had quenched. A defect's structure is a minimum from a search about one site. It needn't be the lowest there, nor its charge the stable one. The cell has one defect for about 100 O, and a uniform background cancels any charge. Its O are matched to the perfect film's by the least movement, which also names any vacant site, and a distance from the defect is from the nearest of that site and its H. r²SCAN and LAK are meta-GGAs, and HSE06 is a screened hybrid. A shift is a core electron's binding energy, as XPS sees it, less its element's mean in the perfect cell. An initial-state shift has no hole, and is that of the depth of r²SCAN's 1s level, for the metals too. A shift with the hole comes from the cost in total energy of taking an electron from one atom's O 1s, In 3d, Ga 2p or Zn 2p shell and out of the cell, while the valence electrons relax, without spin, and the atoms and the other core electrons are held. That cost less the 1s level's depth is set against its mean over eight O, or two atoms of that metal, drawn at random from the perfect cell, and the difference is added to the initial-state shift. A defect's cell is aligned with the perfect one on the levels of the half of the atoms that lie furthest from the defect. The atoms described are any hydroxyl's O, the nearest metal to any H on metal and, where electrons are trapped, the nearby metal or pair of metals whose spheres gain most s electrons in r²SCAN. Beside an H, those must also match the metals that hold the electrons in our DFT code. If that leaves no O or no metal, the most changed one is added, which is that within 4 Å whose 1s level the defect moves most, up or down. In, Ga and Zn count as bonded to O within 2.65, 2.35 and 2.5 Å, and to H within 2.45, 2.2 and 2.25, and H to O within 1.3. An initial-state shift can have the wrong sign beside a defect: in our first 450 or so defects, r²SCAN's hole added 0.4 to 1.0 eV at a hydroxyl, and took 0.3 to 1.0 eV from a metal with trapped electrons, 0.2 ± 0.1 from a hydride's metal and 0.1 ± 0.2 from an O beside a vacancy. Beside a charged defect that was alone, with no free carriers, the shifts would be roughly 0.2 eV higher for each positive charge and lower for each negative one, which can be 100% of them, and that isn't added. The few drawn atoms leave the zero of the shifts with a hole unsure by about 0.04 eV, or 8% of a shift of 0.5 eV. In five defects' cells, a cutoff of 600 eV or four k-points moved r²SCAN's shifts by at most 0.01 eV, or 2% of their mean size. Between gases, such shifts were within about 5% of those of PySCF with all electrons, though each metal had only two or three gases. No larger cell was tried, and no second code has repeated a film. Against hydroxyls' measured O 1s shifts in eight crystalline hydroxides and oxyhydroxides, r²SCAN's were 14% (0.16 eV) off on average, mostly too small, which passes our bar of 25%. LAK's and HSE06's were 12% off. In amorphous InGaZnO₄, ZnGa₂O₄ and ZnAl₂O₄, seven separations of O 1s from a metal's line, less the same in that metal's own oxide, were 92% (0.23 eV) off in r²SCAN, which misses that bar, though the sources themselves scatter by 0.1 to 0.3 eV. The shifts of metal–metal bonds in GaSe and InSe had the right sign and were 33% too small, but are too few for a test. No shift at a vacancy or a hydride was checked."], "members": [{"member": "cell 1, site 134", "note": "Its form is shallow in r²SCAN, and may ionise in a larger cell. Its form is of a sort that in HSE06 is almost never as stable as charge +1, except in Ga-rich films with no In. Its form relaxes to another structure in HSE06.", "r²SCAN": 0.0}, {"member": "cell 1, site 140", "note": "Its form lies over another that a wider search found at its site. Its form is of a sort that in HSE06 is almost never as stable as charge +1, except in Ga-rich films with no In.", "r²SCAN": 0.0}, {"member": "cell 1, site 140, from a later search", "note": "Its form is shallow in r²SCAN, and may ionise in a larger cell. Its form is of a sort that in HSE06 is almost never as stable as charge +1, except in Ga-rich films with no In.", "r²SCAN": 0.0}, {"member": "cell 1, site 98", "note": "Its form is shallow in r²SCAN, and may ionise in a larger cell. Its form lies over another that a wider search found at its site. Its form is of a sort that in HSE06 is almost never as stable as charge +1, except in Ga-rich films with no In.", "r²SCAN": 0.0}, {"member": "cell 1, site 98, from a later search", "note": "Its form is shallow in r²SCAN, and may ionise in a larger cell. Its form leaves a lasting rearrangement of the film. Its form is of a sort that in HSE06 is almost never as stable as charge +1, except in Ga-rich films with no In. Its form relaxes to another structure in HSE06.", "r²SCAN": 1.0}, {"member": "cell 2, site 136", "note": "Its form is shallow in r²SCAN, and may ionise in a larger cell. Its form lies over another that a wider search found at its site. Its form is of a sort that in HSE06 is almost never as stable as charge +1, except in Ga-rich films with no In.", "r²SCAN": 0.0}, {"member": "cell 2, site 167", "note": "Its form is shallow in r²SCAN, and may ionise in a larger cell. Its form is of a sort that in HSE06 is almost never as stable as charge +1, except in Ga-rich films with no In.", "r²SCAN": 0.0}, {"member": "cell 3, site 165", "note": "Its form is shallow in r²SCAN, and may ionise in a larger cell. Its form lies over another that a wider search found at its site. Its form is of a sort that in HSE06 is almost never as stable as charge +1, except in Ga-rich films with no In.", "r²SCAN": -1.0}, {"member": "cell 3, site 84", "note": "Its form leaves a lasting rearrangement of the film. Its form lies over another that a wider search found at its site. Its form is of a sort that in HSE06 is almost never as stable as charge +1, except in Ga-rich films with no In.", "r²SCAN": 1.0}, {"member": "cell 4, site 133", "note": "Its form is shallow in r²SCAN, and may ionise in a larger cell. Its form leaves a lasting rearrangement of the film. Its form lies over another that a wider search found at its site. Its form is of a sort that in HSE06 is almost never as stable as charge +1, except in Ga-rich films with no In.", "r²SCAN": 0.0}, {"member": "cell 4, site 133, from a later search", "note": "Its form is shallow in r²SCAN, and may ionise in a larger cell. Its form is of a sort that in HSE06 is almost never as stable as charge +1, except in Ga-rich films with no In.", "r²SCAN": 0.0}, {"member": "cell 4, site 168", "note": "Its form is shallow in r²SCAN, and may ionise in a larger cell. Its form lies over another that a wider search found at its site. Its form is of a sort that in HSE06 is almost never as stable as charge +1, except in Ga-rich films with no In.", "r²SCAN": 0.0}, {"member": "cell 4, site 98", "note": "Its form lies over another that a wider search found at its site. Its form is of a sort that in HSE06 is almost never as stable as charge +1, except in Ga-rich films with no In.", "r²SCAN": 0.0}, {"member": "cell 5, site 103", "note": "Its form leaves a lasting rearrangement of the film. Its form is of a sort that in HSE06 is almost never as stable as charge +1, except in Ga-rich films with no In.", "r²SCAN": -1.0}, {"member": "cell 5, site 165", "note": "Its form is shallow in r²SCAN, and may ionise in a larger cell. Its form lies over another that a wider search found at its site. Its form is of a sort that in HSE06 is almost never as stable as charge +1, except in Ga-rich films with no In.", "r²SCAN": 0.0}, {"member": "cell 5, site 165, from a later search", "note": "Its form is shallow in r²SCAN, and may ionise in a larger cell. Its form is of a sort that in HSE06 is almost never as stable as charge +1, except in Ga-rich films with no In.", "r²SCAN": 0.0}, {"member": "cell 6, site 173", "note": "Its form is shallow in r²SCAN, and may ionise in a larger cell. Its form leaves a lasting rearrangement of the film. Its form lies over another that a wider search found at its site. Its form is of a sort that in HSE06 is almost never as stable as charge +1, except in Ga-rich films with no In.", "r²SCAN": 0.0}, {"member": "cell 6, site 173, from a later search", "note": "Its form lies over another that a wider search found at its site. Its form is of a sort that in HSE06 is almost never as stable as charge +1, except in Ga-rich films with no In.", "r²SCAN": 0.0}, {"member": "cell 6, site 86", "note": "Its form is shallow in r²SCAN, and may ionise in a larger cell. Its form is of a sort that in HSE06 is almost never as stable as charge +1, except in Ga-rich films with no In.", "r²SCAN": 0.0}, {"member": "cell 7, site 106", "note": "Its form leaves a lasting rearrangement of the film. Its form lies over another that a wider search found at its site. Its form is of a sort that in HSE06 is almost never as stable as charge +1, except in Ga-rich films with no In.", "r²SCAN": 0.0}, {"member": "cell 7, site 164", "note": "Its form is shallow in r²SCAN, and may ionise in a larger cell. Its form is of a sort that in HSE06 is almost never as stable as charge +1, except in Ga-rich films with no In.", "r²SCAN": 1.0}, {"member": "cell 7, site 169", "note": "Its form lies over another that a wider search found at its site. Its form is of a sort that in HSE06 is almost never as stable as charge +1, except in Ga-rich films with no In.", "r²SCAN": 0.0}, {"member": "cell 7, site 169, from a later search", "note": "Its form is shallow in r²SCAN, and may ionise in a larger cell. Its form is of a sort that in HSE06 is almost never as stable as charge +1, except in Ga-rich films with no In.", "r²SCAN": -1.0}]}, {"quantity": "the change from the perfect film in the mean initial-state shift of the O within 4 Å of the defect at charge +1, in eV", "methods_and_checks": ["Plane-wave PAW DFT in VASP 6.6.1, with the potentials In_d, Ga_d_GW, Zn, O and H, at 450 eV, in a periodic amorphous cell of about 72 metal atoms, made self-consistent at the one k-point (¼, ¼, ¼). Each run begins with a rough one in PBEsol, which in a charged cell gives a BRMIX warning, as it starts from neutral atoms. Every run is a single point at a structure that r²SCAN relaxed in our DFT code, in a cell that a learned potential had quenched. A defect's structure is a minimum from a search about one site. It needn't be the lowest there, nor its charge the stable one. The cell has one defect for about 100 O, and a uniform background cancels any charge. Its O are matched to the perfect film's by the least movement, which also names any vacant site, and a distance from the defect is from the nearest of that site and its H. r²SCAN and LAK are meta-GGAs, and HSE06 is a screened hybrid. A shift is a core electron's binding energy, as XPS sees it, less its element's mean in the perfect cell. An initial-state shift has no hole, and is that of the depth of r²SCAN's 1s level, for the metals too. A shift with the hole comes from the cost in total energy of taking an electron from one atom's O 1s, In 3d, Ga 2p or Zn 2p shell and out of the cell, while the valence electrons relax, without spin, and the atoms and the other core electrons are held. That cost less the 1s level's depth is set against its mean over eight O, or two atoms of that metal, drawn at random from the perfect cell, and the difference is added to the initial-state shift. A defect's cell is aligned with the perfect one on the levels of the half of the atoms that lie furthest from the defect. The atoms described are any hydroxyl's O, the nearest metal to any H on metal and, where electrons are trapped, the nearby metal or pair of metals whose spheres gain most s electrons in r²SCAN. Beside an H, those must also match the metals that hold the electrons in our DFT code. If that leaves no O or no metal, the most changed one is added, which is that within 4 Å whose 1s level the defect moves most, up or down. In, Ga and Zn count as bonded to O within 2.65, 2.35 and 2.5 Å, and to H within 2.45, 2.2 and 2.25, and H to O within 1.3. An initial-state shift can have the wrong sign beside a defect: in our first 450 or so defects, r²SCAN's hole added 0.4 to 1.0 eV at a hydroxyl, and took 0.3 to 1.0 eV from a metal with trapped electrons, 0.2 ± 0.1 from a hydride's metal and 0.1 ± 0.2 from an O beside a vacancy. Beside a charged defect that was alone, with no free carriers, the shifts would be roughly 0.2 eV higher for each positive charge and lower for each negative one, which can be 100% of them, and that isn't added. The few drawn atoms leave the zero of the shifts with a hole unsure by about 0.04 eV, or 8% of a shift of 0.5 eV. In five defects' cells, a cutoff of 600 eV or four k-points moved r²SCAN's shifts by at most 0.01 eV, or 2% of their mean size. Between gases, such shifts were within about 5% of those of PySCF with all electrons, though each metal had only two or three gases. No larger cell was tried, and no second code has repeated a film. Against hydroxyls' measured O 1s shifts in eight crystalline hydroxides and oxyhydroxides, r²SCAN's were 14% (0.16 eV) off on average, mostly too small, which passes our bar of 25%. LAK's and HSE06's were 12% off. In amorphous InGaZnO₄, ZnGa₂O₄ and ZnAl₂O₄, seven separations of O 1s from a metal's line, less the same in that metal's own oxide, were 92% (0.23 eV) off in r²SCAN, which misses that bar, though the sources themselves scatter by 0.1 to 0.3 eV. The shifts of metal–metal bonds in GaSe and InSe had the right sign and were 33% too small, but are too few for a test. No shift at a vacancy or a hydride was checked."], "members": [{"member": "cell 1, site 134", "r²SCAN": 0.23}, {"member": "cell 1, site 140", "note": "Its form lies over another that a wider search found at its site.", "r²SCAN": 0.0}, {"member": "cell 1, site 98", "r²SCAN": 0.16}, {"member": "cell 2, site 136", "r²SCAN": 0.2}, {"member": "cell 2, site 167", "note": "Its form leaves a lasting rearrangement of the film.", "r²SCAN": 0.06}, {"member": "cell 2, site 171", "r²SCAN": 0.22}, {"member": "cell 3, site 165", "r²SCAN": 0.04}, {"member": "cell 3, site 166", "r²SCAN": 0.18}, {"member": "cell 3, site 84", "r²SCAN": 0.21}, {"member": "cell 4, site 133", "r²SCAN": 0.17}, {"member": "cell 4, site 168", "r²SCAN": 0.27}, {"member": "cell 4, site 98", "r²SCAN": 0.16}, {"member": "cell 5, site 103", "r²SCAN": 0.21}, {"member": "cell 5, site 151", "r²SCAN": 0.1}, {"member": "cell 5, site 165", "r²SCAN": 0.11}, {"member": "cell 6, site 170", "r²SCAN": 0.12}, {"member": "cell 6, site 173", "r²SCAN": 0.17}, {"member": "cell 6, site 86", "r²SCAN": 0.17}, {"member": "cell 7, site 106", "r²SCAN": 0.12}, {"member": "cell 7, site 164", "r²SCAN": 0.08}, {"member": "cell 7, site 169", "r²SCAN": 0.18}]}, {"quantity": "the change from the perfect film in the number of the cell's O with an initial-state shift of over +0.8 eV at charge +1", "methods_and_checks": ["Plane-wave PAW DFT in VASP 6.6.1, with the potentials In_d, Ga_d_GW, Zn, O and H, at 450 eV, in a periodic amorphous cell of about 72 metal atoms, made self-consistent at the one k-point (¼, ¼, ¼). Each run begins with a rough one in PBEsol, which in a charged cell gives a BRMIX warning, as it starts from neutral atoms. Every run is a single point at a structure that r²SCAN relaxed in our DFT code, in a cell that a learned potential had quenched. A defect's structure is a minimum from a search about one site. It needn't be the lowest there, nor its charge the stable one. The cell has one defect for about 100 O, and a uniform background cancels any charge. Its O are matched to the perfect film's by the least movement, which also names any vacant site, and a distance from the defect is from the nearest of that site and its H. r²SCAN and LAK are meta-GGAs, and HSE06 is a screened hybrid. A shift is a core electron's binding energy, as XPS sees it, less its element's mean in the perfect cell. An initial-state shift has no hole, and is that of the depth of r²SCAN's 1s level, for the metals too. A shift with the hole comes from the cost in total energy of taking an electron from one atom's O 1s, In 3d, Ga 2p or Zn 2p shell and out of the cell, while the valence electrons relax, without spin, and the atoms and the other core electrons are held. That cost less the 1s level's depth is set against its mean over eight O, or two atoms of that metal, drawn at random from the perfect cell, and the difference is added to the initial-state shift. A defect's cell is aligned with the perfect one on the levels of the half of the atoms that lie furthest from the defect. The atoms described are any hydroxyl's O, the nearest metal to any H on metal and, where electrons are trapped, the nearby metal or pair of metals whose spheres gain most s electrons in r²SCAN. Beside an H, those must also match the metals that hold the electrons in our DFT code. If that leaves no O or no metal, the most changed one is added, which is that within 4 Å whose 1s level the defect moves most, up or down. In, Ga and Zn count as bonded to O within 2.65, 2.35 and 2.5 Å, and to H within 2.45, 2.2 and 2.25, and H to O within 1.3. An initial-state shift can have the wrong sign beside a defect: in our first 450 or so defects, r²SCAN's hole added 0.4 to 1.0 eV at a hydroxyl, and took 0.3 to 1.0 eV from a metal with trapped electrons, 0.2 ± 0.1 from a hydride's metal and 0.1 ± 0.2 from an O beside a vacancy. Beside a charged defect that was alone, with no free carriers, the shifts would be roughly 0.2 eV higher for each positive charge and lower for each negative one, which can be 100% of them, and that isn't added. The few drawn atoms leave the zero of the shifts with a hole unsure by about 0.04 eV, or 8% of a shift of 0.5 eV. In five defects' cells, a cutoff of 600 eV or four k-points moved r²SCAN's shifts by at most 0.01 eV, or 2% of their mean size. Between gases, such shifts were within about 5% of those of PySCF with all electrons, though each metal had only two or three gases. No larger cell was tried, and no second code has repeated a film. Against hydroxyls' measured O 1s shifts in eight crystalline hydroxides and oxyhydroxides, r²SCAN's were 14% (0.16 eV) off on average, mostly too small, which passes our bar of 25%. LAK's and HSE06's were 12% off. In amorphous InGaZnO₄, ZnGa₂O₄ and ZnAl₂O₄, seven separations of O 1s from a metal's line, less the same in that metal's own oxide, were 92% (0.23 eV) off in r²SCAN, which misses that bar, though the sources themselves scatter by 0.1 to 0.3 eV. The shifts of metal–metal bonds in GaSe and InSe had the right sign and were 33% too small, but are too few for a test. No shift at a vacancy or a hydride was checked."], "members": [{"member": "cell 1, site 134", "r²SCAN": 1.0}, {"member": "cell 1, site 140", "note": "Its form lies over another that a wider search found at its site.", "r²SCAN": 1.0}, {"member": "cell 1, site 98", "r²SCAN": 0.0}, {"member": "cell 2, site 136", "r²SCAN": 0.0}, {"member": "cell 2, site 167", "note": "Its form leaves a lasting rearrangement of the film.", "r²SCAN": 0.0}, {"member": "cell 2, site 171", "r²SCAN": 0.0}, {"member": "cell 3, site 165", "r²SCAN": 1.0}, {"member": "cell 3, site 166", "r²SCAN": 1.0}, {"member": "cell 3, site 84", "r²SCAN": 1.0}, {"member": "cell 4, site 133", "r²SCAN": 1.0}, {"member": "cell 4, site 168", "r²SCAN": 2.0}, {"member": "cell 4, site 98", "r²SCAN": 0.0}, {"member": "cell 5, site 103", "r²SCAN": 1.0}, {"member": "cell 5, site 151", "r²SCAN": 0.0}, {"member": "cell 5, site 165", "r²SCAN": 0.0}, {"member": "cell 6, site 170", "r²SCAN": 0.0}, {"member": "cell 6, site 173", "r²SCAN": 0.0}, {"member": "cell 6, site 86", "r²SCAN": 0.0}, {"member": "cell 7, site 106", "r²SCAN": 1.0}, {"member": "cell 7, site 164", "r²SCAN": 1.0}, {"member": "cell 7, site 169", "r²SCAN": 1.0}]}, {"quantity": "the Ga 2p shift of a metal with a share of the trapped electrons at charge −1 (with two electrons trapped on metals), with the hole, in eV", "methods_and_checks": ["Plane-wave PAW DFT in VASP 6.6.1, with the potentials In_d, Ga_d_GW, Zn, O and H, at 450 eV, in a periodic amorphous cell of about 72 metal atoms, made self-consistent at the one k-point (¼, ¼, ¼). Each run begins with a rough one in PBEsol, which in a charged cell gives a BRMIX warning, as it starts from neutral atoms. Every run is a single point at a structure that r²SCAN relaxed in our DFT code, in a cell that a learned potential had quenched. A defect's structure is a minimum from a search about one site. It needn't be the lowest there, nor its charge the stable one. The cell has one defect for about 100 O, and a uniform background cancels any charge. Its O are matched to the perfect film's by the least movement, which also names any vacant site, and a distance from the defect is from the nearest of that site and its H. r²SCAN and LAK are meta-GGAs, and HSE06 is a screened hybrid. A shift is a core electron's binding energy, as XPS sees it, less its element's mean in the perfect cell. An initial-state shift has no hole, and is that of the depth of r²SCAN's 1s level, for the metals too. A shift with the hole comes from the cost in total energy of taking an electron from one atom's O 1s, In 3d, Ga 2p or Zn 2p shell and out of the cell, while the valence electrons relax, without spin, and the atoms and the other core electrons are held. That cost less the 1s level's depth is set against its mean over eight O, or two atoms of that metal, drawn at random from the perfect cell, and the difference is added to the initial-state shift. A defect's cell is aligned with the perfect one on the levels of the half of the atoms that lie furthest from the defect. The atoms described are any hydroxyl's O, the nearest metal to any H on metal and, where electrons are trapped, the nearby metal or pair of metals whose spheres gain most s electrons in r²SCAN. Beside an H, those must also match the metals that hold the electrons in our DFT code. If that leaves no O or no metal, the most changed one is added, which is that within 4 Å whose 1s level the defect moves most, up or down. In, Ga and Zn count as bonded to O within 2.65, 2.35 and 2.5 Å, and to H within 2.45, 2.2 and 2.25, and H to O within 1.3. An initial-state shift can have the wrong sign beside a defect: in our first 450 or so defects, r²SCAN's hole added 0.4 to 1.0 eV at a hydroxyl, and took 0.3 to 1.0 eV from a metal with trapped electrons, 0.2 ± 0.1 from a hydride's metal and 0.1 ± 0.2 from an O beside a vacancy. Beside a charged defect that was alone, with no free carriers, the shifts would be roughly 0.2 eV higher for each positive charge and lower for each negative one, which can be 100% of them, and that isn't added. The few drawn atoms leave the zero of the shifts with a hole unsure by about 0.04 eV, or 8% of a shift of 0.5 eV. In five defects' cells, a cutoff of 600 eV or four k-points moved r²SCAN's shifts by at most 0.01 eV, or 2% of their mean size. Between gases, such shifts were within about 5% of those of PySCF with all electrons, though each metal had only two or three gases. No larger cell was tried, and no second code has repeated a film. Against hydroxyls' measured O 1s shifts in eight crystalline hydroxides and oxyhydroxides, r²SCAN's were 14% (0.16 eV) off on average, mostly too small, which passes our bar of 25%. LAK's and HSE06's were 12% off. In amorphous InGaZnO₄, ZnGa₂O₄ and ZnAl₂O₄, seven separations of O 1s from a metal's line, less the same in that metal's own oxide, were 92% (0.23 eV) off in r²SCAN, which misses that bar, though the sources themselves scatter by 0.1 to 0.3 eV. The shifts of metal–metal bonds in GaSe and InSe had the right sign and were 33% too small, but are too few for a test. No shift at a vacancy or a hydride was checked."], "members": [{"member": "cell 1, site 134, Ga 53 (3 O)", "note": "Its form is shallow in r²SCAN, and may ionise in a larger cell. Its form is of a sort that in HSE06 is almost never as stable as charge +1, except in Ga-rich films with no In. Its form relaxes to another structure in HSE06.", "r²SCAN": -0.02, "LAK": -0.08, "HSE06": -0.04}, {"member": "cell 1, site 140, from a later search, Ga 50 (3 O)", "note": "Its form is shallow in r²SCAN, and may ionise in a larger cell. Its form is of a sort that in HSE06 is almost never as stable as charge +1, except in Ga-rich films with no In.", "r²SCAN": -0.56, "LAK": -0.66, "HSE06": -0.58}, {"member": "cell 2, site 136, Ga 54 (3 O)", "note": "Its form is shallow in r²SCAN, and may ionise in a larger cell. Its form lies over another that a wider search found at its site. Its form is of a sort that in HSE06 is almost never as stable as charge +1, except in Ga-rich films with no In.", "r²SCAN": -0.64, "LAK": -0.69, "HSE06": -0.68}, {"member": "cell 3, site 84, Ga 58 (3 O)", "note": "Its form leaves a lasting rearrangement of the film. Its form lies over another that a wider search found at its site. Its form is of a sort that in HSE06 is almost never as stable as charge +1, except in Ga-rich films with no In.", "r²SCAN": -0.23, "LAK": -0.3, "HSE06": -0.24}, {"member": "cell 4, site 98, Ga 54 (4 O)", "note": "Its form lies over another that a wider search found at its site. Its form is of a sort that in HSE06 is almost never as stable as charge +1, except in Ga-rich films with no In.", "r²SCAN": -0.42, "LAK": -0.45, "HSE06": -0.44}, {"member": "cell 5, site 103, Ga 52 (3 O)", "note": "Its form leaves a lasting rearrangement of the film. Its form is of a sort that in HSE06 is almost never as stable as charge +1, except in Ga-rich films with no In.", "r²SCAN": -0.2, "LAK": -0.24, "HSE06": -0.23}, {"member": "cell 6, site 173, Ga 51 (3 O)", "note": "Its form is shallow in r²SCAN, and may ionise in a larger cell. Its form leaves a lasting rearrangement of the film. Its form lies over another that a wider search found at its site. Its form is of a sort that in HSE06 is almost never as stable as charge +1, except in Ga-rich films with no In.", "r²SCAN": -0.43, "LAK": -0.53, "HSE06": -0.48}, {"member": "cell 6, site 173, from a later search, Ga 51 (3 O)", "note": "Its form lies over another that a wider search found at its site. Its form is of a sort that in HSE06 is almost never as stable as charge +1, except in Ga-rich films with no In.", "r²SCAN": -0.28, "LAK": -0.34, "HSE06": -0.3}, {"note": "Its form is shallow in r²SCAN, and may ionise in a larger cell. Its form is of a sort that in HSE06 is almost never as stable as charge +1, except in Ga-rich films with no In.", "r²SCAN": -0.59, "LAK": -0.61, "HSE06": -0.63}], "agreement": {"margin": 0.05, "all methods": {"on_each_member's_sign": {"agree": 8, "disagree": 0, "too_close_to_tell": 1}, "on_each_pair's_order": {"agree": 30, "disagree": 0, "too_close_to_tell": 6}}, "LAK against r²SCAN": {"on_each_member's_sign": {"agree": 8, "disagree": 0, "too_close_to_tell": 1}, "on_each_pair's_order": {"agree": 30, "disagree": 0, "too_close_to_tell": 6}, "mean_difference": -0.0589, "mean_absolute_difference_as_percent_of_the_mean_size": 15.7, "mean_absolute_difference_in_changes_between_members_as_percent_of_their_mean_size": 13.5}, "HSE06 against r²SCAN": {"on_each_member's_sign": {"agree": 8, "disagree": 0, "too_close_to_tell": 1}, "on_each_pair's_order": {"agree": 31, "disagree": 0, "too_close_to_tell": 5}, "mean_difference": -0.0278, "mean_absolute_difference_as_percent_of_the_mean_size": 7.4, "mean_absolute_difference_in_changes_between_members_as_percent_of_their_mean_size": 6.1}}}, {"quantity": "the Ga 2p shift of the nearest metal to an H on metal at charge +1, with the hole, in eV", "methods_and_checks": ["Plane-wave PAW DFT in VASP 6.6.1, with the potentials In_d, Ga_d_GW, Zn, O and H, at 450 eV, in a periodic amorphous cell of about 72 metal atoms, made self-consistent at the one k-point (¼, ¼, ¼). Each run begins with a rough one in PBEsol, which in a charged cell gives a BRMIX warning, as it starts from neutral atoms. Every run is a single point at a structure that r²SCAN relaxed in our DFT code, in a cell that a learned potential had quenched. A defect's structure is a minimum from a search about one site. It needn't be the lowest there, nor its charge the stable one. The cell has one defect for about 100 O, and a uniform background cancels any charge. Its O are matched to the perfect film's by the least movement, which also names any vacant site, and a distance from the defect is from the nearest of that site and its H. r²SCAN and LAK are meta-GGAs, and HSE06 is a screened hybrid. A shift is a core electron's binding energy, as XPS sees it, less its element's mean in the perfect cell. An initial-state shift has no hole, and is that of the depth of r²SCAN's 1s level, for the metals too. A shift with the hole comes from the cost in total energy of taking an electron from one atom's O 1s, In 3d, Ga 2p or Zn 2p shell and out of the cell, while the valence electrons relax, without spin, and the atoms and the other core electrons are held. That cost less the 1s level's depth is set against its mean over eight O, or two atoms of that metal, drawn at random from the perfect cell, and the difference is added to the initial-state shift. A defect's cell is aligned with the perfect one on the levels of the half of the atoms that lie furthest from the defect. The atoms described are any hydroxyl's O, the nearest metal to any H on metal and, where electrons are trapped, the nearby metal or pair of metals whose spheres gain most s electrons in r²SCAN. Beside an H, those must also match the metals that hold the electrons in our DFT code. If that leaves no O or no metal, the most changed one is added, which is that within 4 Å whose 1s level the defect moves most, up or down. In, Ga and Zn count as bonded to O within 2.65, 2.35 and 2.5 Å, and to H within 2.45, 2.2 and 2.25, and H to O within 1.3. An initial-state shift can have the wrong sign beside a defect: in our first 450 or so defects, r²SCAN's hole added 0.4 to 1.0 eV at a hydroxyl, and took 0.3 to 1.0 eV from a metal with trapped electrons, 0.2 ± 0.1 from a hydride's metal and 0.1 ± 0.2 from an O beside a vacancy. Beside a charged defect that was alone, with no free carriers, the shifts would be roughly 0.2 eV higher for each positive charge and lower for each negative one, which can be 100% of them, and that isn't added. The few drawn atoms leave the zero of the shifts with a hole unsure by about 0.04 eV, or 8% of a shift of 0.5 eV. In five defects' cells, a cutoff of 600 eV or four k-points moved r²SCAN's shifts by at most 0.01 eV, or 2% of their mean size. Between gases, such shifts were within about 5% of those of PySCF with all electrons, though each metal had only two or three gases. No larger cell was tried, and no second code has repeated a film. Against hydroxyls' measured O 1s shifts in eight crystalline hydroxides and oxyhydroxides, r²SCAN's were 14% (0.16 eV) off on average, mostly too small, which passes our bar of 25%. LAK's and HSE06's were 12% off. In amorphous InGaZnO₄, ZnGa₂O₄ and ZnAl₂O₄, seven separations of O 1s from a metal's line, less the same in that metal's own oxide, were 92% (0.23 eV) off in r²SCAN, which misses that bar, though the sources themselves scatter by 0.1 to 0.3 eV. The shifts of metal–metal bonds in GaSe and InSe had the right sign and were 33% too small, but are too few for a test. No shift at a vacancy or a hydride was checked."], "members": [{"member": "cell 1, site 134, Ga 53 (4 O and 1 H)", "r²SCAN": 0.53, "LAK": 0.54, "HSE06": 0.55}, {"member": "cell 1, site 140, Ga 51 (3 O and 1 H)", "note": "Its form lies over another that a wider search found at its site.", "r²SCAN": 0.02, "LAK": 0.01, "HSE06": 0.0}, {"member": "cell 3, site 166, Ga 54 (4 O and 1 H)", "r²SCAN": -0.01, "LAK": -0.03, "HSE06": -0.01}, {"member": "cell 5, site 151, Ga 58 (3 O and 1 H)", "r²SCAN": 0.09, "LAK": 0.07, "HSE06": 0.07}, {"member": "cell 6, site 173, Ga 51 (3 O and 1 H)", "r²SCAN": 0.28, "LAK": 0.26, "HSE06": 0.29}, {"r²SCAN": 0.05, "LAK": 0.07, "HSE06": 0.05}], "agreement": {"margin": 0.05, "all methods": {"on_each_member's_sign": {"agree": 3, "disagree": 0, "too_close_to_tell": 3}, "on_each_pair's_order": {"agree": 12, "disagree": 0, "too_close_to_tell": 3}}, "LAK against r²SCAN": {"on_each_member's_sign": {"agree": 3, "disagree": 0, "too_close_to_tell": 3}, "on_each_pair's_order": {"agree": 12, "disagree": 0, "too_close_to_tell": 3}, "mean_difference": -0.00667, "mean_absolute_difference_as_percent_of_the_mean_size": 10.2, "mean_absolute_difference_in_changes_between_members_as_percent_of_their_mean_size": 8.5}, "HSE06 against r²SCAN": {"on_each_member's_sign": {"agree": 3, "disagree": 0, "too_close_to_tell": 3}, "on_each_pair's_order": {"agree": 12, "disagree": 0, "too_close_to_tell": 3}, "mean_difference": -0.00167, "mean_absolute_difference_as_percent_of_the_mean_size": 7.1, "mean_absolute_difference_in_changes_between_members_as_percent_of_their_mean_size": 8.2}}}, {"quantity": "the Ga 2p shift of the nearest metal to an H on metal at charge −1 (with two electrons trapped on metals), with the hole, in eV", "methods_and_checks": ["Plane-wave PAW DFT in VASP 6.6.1, with the potentials In_d, Ga_d_GW, Zn, O and H, at 450 eV, in a periodic amorphous cell of about 72 metal atoms, made self-consistent at the one k-point (¼, ¼, ¼). Each run begins with a rough one in PBEsol, which in a charged cell gives a BRMIX warning, as it starts from neutral atoms. Every run is a single point at a structure that r²SCAN relaxed in our DFT code, in a cell that a learned potential had quenched. A defect's structure is a minimum from a search about one site. It needn't be the lowest there, nor its charge the stable one. The cell has one defect for about 100 O, and a uniform background cancels any charge. Its O are matched to the perfect film's by the least movement, which also names any vacant site, and a distance from the defect is from the nearest of that site and its H. r²SCAN and LAK are meta-GGAs, and HSE06 is a screened hybrid. A shift is a core electron's binding energy, as XPS sees it, less its element's mean in the perfect cell. An initial-state shift has no hole, and is that of the depth of r²SCAN's 1s level, for the metals too. A shift with the hole comes from the cost in total energy of taking an electron from one atom's O 1s, In 3d, Ga 2p or Zn 2p shell and out of the cell, while the valence electrons relax, without spin, and the atoms and the other core electrons are held. That cost less the 1s level's depth is set against its mean over eight O, or two atoms of that metal, drawn at random from the perfect cell, and the difference is added to the initial-state shift. A defect's cell is aligned with the perfect one on the levels of the half of the atoms that lie furthest from the defect. The atoms described are any hydroxyl's O, the nearest metal to any H on metal and, where electrons are trapped, the nearby metal or pair of metals whose spheres gain most s electrons in r²SCAN. Beside an H, those must also match the metals that hold the electrons in our DFT code. If that leaves no O or no metal, the most changed one is added, which is that within 4 Å whose 1s level the defect moves most, up or down. In, Ga and Zn count as bonded to O within 2.65, 2.35 and 2.5 Å, and to H within 2.45, 2.2 and 2.25, and H to O within 1.3. An initial-state shift can have the wrong sign beside a defect: in our first 450 or so defects, r²SCAN's hole added 0.4 to 1.0 eV at a hydroxyl, and took 0.3 to 1.0 eV from a metal with trapped electrons, 0.2 ± 0.1 from a hydride's metal and 0.1 ± 0.2 from an O beside a vacancy. Beside a charged defect that was alone, with no free carriers, the shifts would be roughly 0.2 eV higher for each positive charge and lower for each negative one, which can be 100% of them, and that isn't added. The few drawn atoms leave the zero of the shifts with a hole unsure by about 0.04 eV, or 8% of a shift of 0.5 eV. In five defects' cells, a cutoff of 600 eV or four k-points moved r²SCAN's shifts by at most 0.01 eV, or 2% of their mean size. Between gases, such shifts were within about 5% of those of PySCF with all electrons, though each metal had only two or three gases. No larger cell was tried, and no second code has repeated a film. Against hydroxyls' measured O 1s shifts in eight crystalline hydroxides and oxyhydroxides, r²SCAN's were 14% (0.16 eV) off on average, mostly too small, which passes our bar of 25%. LAK's and HSE06's were 12% off. In amorphous InGaZnO₄, ZnGa₂O₄ and ZnAl₂O₄, seven separations of O 1s from a metal's line, less the same in that metal's own oxide, were 92% (0.23 eV) off in r²SCAN, which misses that bar, though the sources themselves scatter by 0.1 to 0.3 eV. The shifts of metal–metal bonds in GaSe and InSe had the right sign and were 33% too small, but are too few for a test. No shift at a vacancy or a hydride was checked."], "members": [{"member": "cell 1, site 134, Ga 54 (4 O and 1 H)", "note": "Its form is shallow in r²SCAN, and may ionise in a larger cell. Its form is of a sort that in HSE06 is almost never as stable as charge +1, except in Ga-rich films with no In. Its form relaxes to another structure in HSE06.", "r²SCAN": -0.05, "LAK": -0.05, "HSE06": -0.06}, {"member": "cell 1, site 140, Ga 50 (4 O and 1 H)", "note": "Its form lies over another that a wider search found at its site. Its form is of a sort that in HSE06 is almost never as stable as charge +1, except in Ga-rich films with no In.", "r²SCAN": -0.09, "LAK": -0.12, "HSE06": -0.08}, {"member": "cell 1, site 140, from a later search, Ga 51 (3 O and 1 H)", "note": "Its form is shallow in r²SCAN, and may ionise in a larger cell. Its form is of a sort that in HSE06 is almost never as stable as charge +1, except in Ga-rich films with no In.", "r²SCAN": -0.06, "LAK": -0.07, "HSE06": -0.1}, {"member": "cell 2, site 167, Ga 56 (3 O and 1 H)", "note": "Its form is shallow in r²SCAN, and may ionise in a larger cell. Its form is of a sort that in HSE06 is almost never as stable as charge +1, except in Ga-rich films with no In.", "r²SCAN": -0.25, "LAK": -0.23, "HSE06": -0.27}], "agreement": {"margin": 0.05, "all methods": {"on_each_member's_sign": {"agree": 3, "disagree": 0, "too_close_to_tell": 1}, "on_each_pair's_order": {"agree": 3, "disagree": 0, "too_close_to_tell": 3}}, "LAK against r²SCAN": {"on_each_member's_sign": {"agree": 3, "disagree": 0, "too_close_to_tell": 1}, "on_each_pair's_order": {"agree": 3, "disagree": 0, "too_close_to_tell": 3}, "mean_difference": -0.005, "mean_absolute_difference_as_percent_of_the_mean_size": 13.3, "mean_absolute_difference_in_changes_between_members_as_percent_of_their_mean_size": 25.4}, "HSE06 against r²SCAN": {"on_each_member's_sign": {"agree": 3, "disagree": 0, "too_close_to_tell": 1}, "on_each_pair's_order": {"agree": 3, "disagree": 0, "too_close_to_tell": 3}, "mean_difference": -0.015, "mean_absolute_difference_as_percent_of_the_mean_size": 17.8, "mean_absolute_difference_in_changes_between_members_as_percent_of_their_mean_size": 25.4}}}, {"quantity": "the In 3d shift of a metal with a share of the trapped electrons at charge −1 (with two electrons trapped on metals), with the hole, in eV", "methods_and_checks": ["Plane-wave PAW DFT in VASP 6.6.1, with the potentials In_d, Ga_d_GW, Zn, O and H, at 450 eV, in a periodic amorphous cell of about 72 metal atoms, made self-consistent at the one k-point (¼, ¼, ¼). Each run begins with a rough one in PBEsol, which in a charged cell gives a BRMIX warning, as it starts from neutral atoms. Every run is a single point at a structure that r²SCAN relaxed in our DFT code, in a cell that a learned potential had quenched. A defect's structure is a minimum from a search about one site. It needn't be the lowest there, nor its charge the stable one. The cell has one defect for about 100 O, and a uniform background cancels any charge. Its O are matched to the perfect film's by the least movement, which also names any vacant site, and a distance from the defect is from the nearest of that site and its H. r²SCAN and LAK are meta-GGAs, and HSE06 is a screened hybrid. A shift is a core electron's binding energy, as XPS sees it, less its element's mean in the perfect cell. An initial-state shift has no hole, and is that of the depth of r²SCAN's 1s level, for the metals too. A shift with the hole comes from the cost in total energy of taking an electron from one atom's O 1s, In 3d, Ga 2p or Zn 2p shell and out of the cell, while the valence electrons relax, without spin, and the atoms and the other core electrons are held. That cost less the 1s level's depth is set against its mean over eight O, or two atoms of that metal, drawn at random from the perfect cell, and the difference is added to the initial-state shift. A defect's cell is aligned with the perfect one on the levels of the half of the atoms that lie furthest from the defect. The atoms described are any hydroxyl's O, the nearest metal to any H on metal and, where electrons are trapped, the nearby metal or pair of metals whose spheres gain most s electrons in r²SCAN. Beside an H, those must also match the metals that hold the electrons in our DFT code. If that leaves no O or no metal, the most changed one is added, which is that within 4 Å whose 1s level the defect moves most, up or down. In, Ga and Zn count as bonded to O within 2.65, 2.35 and 2.5 Å, and to H within 2.45, 2.2 and 2.25, and H to O within 1.3. An initial-state shift can have the wrong sign beside a defect: in our first 450 or so defects, r²SCAN's hole added 0.4 to 1.0 eV at a hydroxyl, and took 0.3 to 1.0 eV from a metal with trapped electrons, 0.2 ± 0.1 from a hydride's metal and 0.1 ± 0.2 from an O beside a vacancy. Beside a charged defect that was alone, with no free carriers, the shifts would be roughly 0.2 eV higher for each positive charge and lower for each negative one, which can be 100% of them, and that isn't added. The few drawn atoms leave the zero of the shifts with a hole unsure by about 0.04 eV, or 8% of a shift of 0.5 eV. In five defects' cells, a cutoff of 600 eV or four k-points moved r²SCAN's shifts by at most 0.01 eV, or 2% of their mean size. Between gases, such shifts were within about 5% of those of PySCF with all electrons, though each metal had only two or three gases. No larger cell was tried, and no second code has repeated a film. Against hydroxyls' measured O 1s shifts in eight crystalline hydroxides and oxyhydroxides, r²SCAN's were 14% (0.16 eV) off on average, mostly too small, which passes our bar of 25%. LAK's and HSE06's were 12% off. In amorphous InGaZnO₄, ZnGa₂O₄ and ZnAl₂O₄, seven separations of O 1s from a metal's line, less the same in that metal's own oxide, were 92% (0.23 eV) off in r²SCAN, which misses that bar, though the sources themselves scatter by 0.1 to 0.3 eV. The shifts of metal–metal bonds in GaSe and InSe had the right sign and were 33% too small, but are too few for a test. No shift at a vacancy or a hydride was checked."], "members": [{"member": "cell 1, site 134, In 44 (4 O)", "note": "Its form is shallow in r²SCAN, and may ionise in a larger cell. Its form is of a sort that in HSE06 is almost never as stable as charge +1, except in Ga-rich films with no In. Its form relaxes to another structure in HSE06.", "r²SCAN": -0.27, "LAK": -0.24, "HSE06": -0.32}, {"member": "cell 1, site 140, In 9 (3 O)", "note": "Its form lies over another that a wider search found at its site. Its form is of a sort that in HSE06 is almost never as stable as charge +1, except in Ga-rich films with no In.", "r²SCAN": 0.05, "LAK": 0.08, "HSE06": 0.07}, {"member": "cell 1, site 140, from a later search, In 5 (4 O)", "note": "Its form is shallow in r²SCAN, and may ionise in a larger cell. Its form is of a sort that in HSE06 is almost never as stable as charge +1, except in Ga-rich films with no In.", "r²SCAN": -0.33, "LAK": -0.3, "HSE06": -0.37}, {"member": "cell 1, site 98, In 0 (4 O and 1 H)", "note": "Its form is shallow in r²SCAN, and may ionise in a larger cell. Its form lies over another that a wider search found at its site. Its form is of a sort that in HSE06 is almost never as stable as charge +1, except in Ga-rich films with no In.", "r²SCAN": -0.41, "LAK": -0.44, "HSE06": -0.47}, {"member": "cell 1, site 98, In 1 (3 O)", "note": "Its form is shallow in r²SCAN, and may ionise in a larger cell. Its form lies over another that a wider search found at its site. Its form is of a sort that in HSE06 is almost never as stable as charge +1, except in Ga-rich films with no In.", "r²SCAN": -0.48, "LAK": -0.51, "HSE06": -0.51}, {"member": "cell 1, site 98, from a later search, In 23 (4 O)", "note": "Its form is shallow in r²SCAN, and may ionise in a larger cell. Its form leaves a lasting rearrangement of the film. Its form is of a sort that in HSE06 is almost never as stable as charge +1, except in Ga-rich films with no In. Its form relaxes to another structure in HSE06.", "r²SCAN": -0.45, "LAK": -0.48, "HSE06": -0.49}, {"member": "cell 1, site 98, from a later search, In 7 (4 O and 1 H)", "note": "Its form is shallow in r²SCAN, and may ionise in a larger cell. Its form leaves a lasting rearrangement of the film. Its form is of a sort that in HSE06 is almost never as stable as charge +1, except in Ga-rich films with no In. Its form relaxes to another structure in HSE06.", "r²SCAN": -0.07, "LAK": -0.08, "HSE06": -0.11}, {"member": "cell 2, site 136, In 35 (5 O)", "note": "Its form is shallow in r²SCAN, and may ionise in a larger cell. Its form lies over another that a wider search found at its site. Its form is of a sort that in HSE06 is almost never as stable as charge +1, except in Ga-rich films with no In.", "r²SCAN": -0.12, "LAK": -0.14, "HSE06": -0.17}, {"member": "cell 2, site 167, In 45 (4 O)", "note": "Its form is shallow in r²SCAN, and may ionise in a larger cell. Its form is of a sort that in HSE06 is almost never as stable as charge +1, except in Ga-rich films with no In.", "r²SCAN": -0.27, "LAK": -0.26, "HSE06": -0.32}, {"member": "cell 3, site 165, In 12 (4 O)", "note": "Its form is shallow in r²SCAN, and may ionise in a larger cell. Its form lies over another that a wider search found at its site. Its form is of a sort that in HSE06 is almost never as stable as charge +1, except in Ga-rich films with no In.", "r²SCAN": -0.59, "LAK": -0.61, "HSE06": -0.63}, {"member": "cell 3, site 165, In 2 (4 O)", "note": "Its form is shallow in r²SCAN, and may ionise in a larger cell. Its form lies over another that a wider search found at its site. Its form is of a sort that in HSE06 is almost never as stable as charge +1, except in Ga-rich films with no In.", "r²SCAN": -0.79, "LAK": -0.82, "HSE06": -0.84}, {"member": "cell 3, site 84, In 16 (3 O)", "note": "Its form leaves a lasting rearrangement of the film. Its form lies over another that a wider search found at its site. Its form is of a sort that in HSE06 is almost never as stable as charge +1, except in Ga-rich films with no In.", "r²SCAN": -0.23, "LAK": -0.26, "HSE06": -0.23}, {"member": "cell 4, site 133, In 16 (4 O)", "note": "Its form is shallow in r²SCAN, and may ionise in a larger cell. Its form leaves a lasting rearrangement of the film. Its form lies over another that a wider search found at its site. Its form is of a sort that in HSE06 is almost never as stable as charge +1, except in Ga-rich films with no In.", "r²SCAN": -0.15, "LAK": -0.14, "HSE06": -0.21}, {"member": "cell 4, site 133, In 28 (5 O)", "note": "Its form is shallow in r²SCAN, and may ionise in a larger cell. Its form leaves a lasting rearrangement of the film. Its form lies over another that a wider search found at its site. Its form is of a sort that in HSE06 is almost never as stable as charge +1, except in Ga-rich films with no In.", "r²SCAN": -0.15, "LAK": -0.17, "HSE06": -0.23}, {"member": "cell 4, site 133, from a later search, In 9 (4 O)", "note": "Its form is shallow in r²SCAN, and may ionise in a larger cell. Its form is of a sort that in HSE06 is almost never as stable as charge +1, except in Ga-rich films with no In.", "r²SCAN": -0.58, "LAK": -0.59, "HSE06": -0.68}, {"member": "cell 4, site 168, In 0 (4 O)", "note": "Its form is shallow in r²SCAN, and may ionise in a larger cell. Its form lies over another that a wider search found at its site. Its form is of a sort that in HSE06 is almost never as stable as charge +1, except in Ga-rich films with no In.", "r²SCAN": -0.5, "LAK": -0.53, "HSE06": -0.6}, {"member": "cell 4, site 98, In 3 (5 O)", "note": "Its form lies over another that a wider search found at its site. Its form is of a sort that in HSE06 is almost never as stable as charge +1, except in Ga-rich films with no In.", "r²SCAN": -0.31, "LAK": -0.31, "HSE06": -0.37}, {"member": "cell 5, site 103, In 29 (4 O)", "note": "Its form leaves a lasting rearrangement of the film. Its form is of a sort that in HSE06 is almost never as stable as charge +1, except in Ga-rich films with no In.", "r²SCAN": -0.02, "LAK": 0.0, "HSE06": -0.05}, {"member": "cell 5, site 165, In 17 (3 O and 1 H)", "note": "Its form is shallow in r²SCAN, and may ionise in a larger cell. Its form lies over another that a wider search found at its site. Its form is of a sort that in HSE06 is almost never as stable as charge +1, except in Ga-rich films with no In.", "r²SCAN": -0.19, "LAK": -0.21, "HSE06": -0.19}, {"member": "cell 5, site 165, In 43 (4 O)", "note": "Its form is shallow in r²SCAN, and may ionise in a larger cell. Its form lies over another that a wider search found at its site. Its form is of a sort that in HSE06 is almost never as stable as charge +1, except in Ga-rich films with no In.", "r²SCAN": -0.23, "LAK": -0.23, "HSE06": -0.25}, {"member": "cell 5, site 165, from a later search, In 17 (4 O and 1 H)", "note": "Its form is shallow in r²SCAN, and may ionise in a larger cell. Its form is of a sort that in HSE06 is almost never as stable as charge +1, except in Ga-rich films with no In.", "r²SCAN": -0.21, "LAK": -0.23, "HSE06": -0.23}, {"member": "cell 5, site 165, from a later search, In 20 (4 O)", "note": "Its form is shallow in r²SCAN, and may ionise in a larger cell. Its form is of a sort that in HSE06 is almost never as stable as charge +1, except in Ga-rich films with no In.", "r²SCAN": -0.59, "LAK": -0.56, "HSE06": -0.65}, {"member": "cell 6, site 173, In 37 (4 O)", "note": "Its form is shallow in r²SCAN, and may ionise in a larger cell. Its form leaves a lasting rearrangement of the film. Its form lies over another that a wider search found at its site. Its form is of a sort that in HSE06 is almost never as stable as charge +1, except in Ga-rich films with no In.", "r²SCAN": -0.15, "LAK": -0.18, "HSE06": -0.21}, {"member": "cell 6, site 173, from a later search, In 29 (4 O)", "note": "Its form lies over another that a wider search found at its site. Its form is of a sort that in HSE06 is almost never as stable as charge +1, except in Ga-rich films with no In.", "r²SCAN": 0.24, "LAK": 0.27, "HSE06": 0.23}, {"member": "cell 6, site 86, In 13 (4 O)", "note": "Its form is shallow in r²SCAN, and may ionise in a larger cell. Its form is of a sort that in HSE06 is almost never as stable as charge +1, except in Ga-rich films with no In.", "r²SCAN": -0.73, "LAK": -0.77, "HSE06": -0.83}, {"member": "cell 6, site 86, In 46 (4 O)", "note": "Its form is shallow in r²SCAN, and may ionise in a larger cell. Its form is of a sort that in HSE06 is almost never as stable as charge +1, except in Ga-rich films with no In.", "r²SCAN": -0.58, "LAK": -0.64, "HSE06": -0.66}, {"member": "cell 7, site 106, In 18 (5 O)", "note": "Its form leaves a lasting rearrangement of the film. Its form lies over another that a wider search found at its site. Its form is of a sort that in HSE06 is almost never as stable as charge +1, except in Ga-rich films with no In.", "r²SCAN": -0.21, "LAK": -0.25, "HSE06": -0.25}, {"member": "cell 7, site 106, In 19 (2 O and 1 H)", "note": "Its form leaves a lasting rearrangement of the film. Its form lies over another that a wider search found at its site. Its form is of a sort that in HSE06 is almost never as stable as charge +1, except in Ga-rich films with no In.", "r²SCAN": 0.13, "LAK": 0.07, "HSE06": 0.15}, {"note": "Its form is shallow in r²SCAN, and may ionise in a larger cell. Its form is of a sort that in HSE06 is almost never as stable as charge +1, except in Ga-rich films with no In.", "r²SCAN": -0.28, "LAK": -0.31, "HSE06": -0.33}, {"member": "cell 7, site 169, In 29 (3 O)", "note": "Its form lies over another that a wider search found at its site. Its form is of a sort that in HSE06 is almost never as stable as charge +1, except in Ga-rich films with no In.", "r²SCAN": -0.16, "LAK": -0.19, "HSE06": -0.18}, {"member": "cell 7, site 169, In 45 (4 O)", "note": "Its form lies over another that a wider search found at its site. Its form is of a sort that in HSE06 is almost never as stable as charge +1, except in Ga-rich films with no In.", "r²SCAN": 0.1, "LAK": 0.06, "HSE06": 0.07}, {"member": "cell 7, site 169, from a later search, In 1 (4 O and 1 H)", "note": "Its form is shallow in r²SCAN, and may ionise in a larger cell. Its form is of a sort that in HSE06 is almost never as stable as charge +1, except in Ga-rich films with no In.", "r²SCAN": -0.04, "LAK": -0.09, "HSE06": -0.06}, {"member": "cell 7, site 169, from a later search, In 45 (3 O)", "note": "Its form is shallow in r²SCAN, and may ionise in a larger cell. Its form is of a sort that in HSE06 is almost never as stable as charge +1, except in Ga-rich films with no In.", "r²SCAN": -0.19, "LAK": -0.23, "HSE06": -0.19}], "agreement": {"margin": 0.05, "all methods": {"on_each_member's_sign": {"agree": 30, "disagree": 0, "too_close_to_tell": 3}, "on_each_pair's_order": {"agree": 425, "disagree": 0, "too_close_to_tell": 103}}, "LAK against r²SCAN": {"on_each_member's_sign": {"agree": 30, "disagree": 0, "too_close_to_tell": 3}, "on_each_pair's_order": {"agree": 441, "disagree": 0, "too_close_to_tell": 87}, "mean_difference": -0.0161, "mean_absolute_difference_as_percent_of_the_mean_size": 9.3, "mean_absolute_difference_in_changes_between_members_as_percent_of_their_mean_size": 10.7}, "HSE06 against r²SCAN": {"on_each_member's_sign": {"agree": 30, "disagree": 0, "too_close_to_tell": 3}, "on_each_pair's_order": {"agree": 442, "disagree": 0, "too_close_to_tell": 86}, "mean_difference": -0.0409, "mean_absolute_difference_as_percent_of_the_mean_size": 14.6, "mean_absolute_difference_in_changes_between_members_as_percent_of_their_mean_size": 12.6}}}, {"quantity": "the O 1s shift of the most changed O within 4 Å at charge +1, with the hole, in eV", "methods_and_checks": ["Plane-wave PAW DFT in VASP 6.6.1, with the potentials In_d, Ga_d_GW, Zn, O and H, at 450 eV, in a periodic amorphous cell of about 72 metal atoms, made self-consistent at the one k-point (¼, ¼, ¼). Each run begins with a rough one in PBEsol, which in a charged cell gives a BRMIX warning, as it starts from neutral atoms. Every run is a single point at a structure that r²SCAN relaxed in our DFT code, in a cell that a learned potential had quenched. A defect's structure is a minimum from a search about one site. It needn't be the lowest there, nor its charge the stable one. The cell has one defect for about 100 O, and a uniform background cancels any charge. Its O are matched to the perfect film's by the least movement, which also names any vacant site, and a distance from the defect is from the nearest of that site and its H. r²SCAN and LAK are meta-GGAs, and HSE06 is a screened hybrid. A shift is a core electron's binding energy, as XPS sees it, less its element's mean in the perfect cell. An initial-state shift has no hole, and is that of the depth of r²SCAN's 1s level, for the metals too. A shift with the hole comes from the cost in total energy of taking an electron from one atom's O 1s, In 3d, Ga 2p or Zn 2p shell and out of the cell, while the valence electrons relax, without spin, and the atoms and the other core electrons are held. That cost less the 1s level's depth is set against its mean over eight O, or two atoms of that metal, drawn at random from the perfect cell, and the difference is added to the initial-state shift. A defect's cell is aligned with the perfect one on the levels of the half of the atoms that lie furthest from the defect. The atoms described are any hydroxyl's O, the nearest metal to any H on metal and, where electrons are trapped, the nearby metal or pair of metals whose spheres gain most s electrons in r²SCAN. Beside an H, those must also match the metals that hold the electrons in our DFT code. If that leaves no O or no metal, the most changed one is added, which is that within 4 Å whose 1s level the defect moves most, up or down. In, Ga and Zn count as bonded to O within 2.65, 2.35 and 2.5 Å, and to H within 2.45, 2.2 and 2.25, and H to O within 1.3. An initial-state shift can have the wrong sign beside a defect: in our first 450 or so defects, r²SCAN's hole added 0.4 to 1.0 eV at a hydroxyl, and took 0.3 to 1.0 eV from a metal with trapped electrons, 0.2 ± 0.1 from a hydride's metal and 0.1 ± 0.2 from an O beside a vacancy. Beside a charged defect that was alone, with no free carriers, the shifts would be roughly 0.2 eV higher for each positive charge and lower for each negative one, which can be 100% of them, and that isn't added. The few drawn atoms leave the zero of the shifts with a hole unsure by about 0.04 eV, or 8% of a shift of 0.5 eV. In five defects' cells, a cutoff of 600 eV or four k-points moved r²SCAN's shifts by at most 0.01 eV, or 2% of their mean size. Between gases, such shifts were within about 5% of those of PySCF with all electrons, though each metal had only two or three gases. No larger cell was tried, and no second code has repeated a film. Against hydroxyls' measured O 1s shifts in eight crystalline hydroxides and oxyhydroxides, r²SCAN's were 14% (0.16 eV) off on average, mostly too small, which passes our bar of 25%. LAK's and HSE06's were 12% off. In amorphous InGaZnO₄, ZnGa₂O₄ and ZnAl₂O₄, seven separations of O 1s from a metal's line, less the same in that metal's own oxide, were 92% (0.23 eV) off in r²SCAN, which misses that bar, though the sources themselves scatter by 0.1 to 0.3 eV. The shifts of metal–metal bonds in GaSe and InSe had the right sign and were 33% too small, but are too few for a test. No shift at a vacancy or a hydride was checked."], "members": [{"member": "cell 1, site 134, O 120 (In3)", "r²SCAN": 0.1, "LAK": 0.13, "HSE06": 0.13}, {"member": "cell 1, site 140, O 161 (Ga2Zn)", "note": "Its form lies over another that a wider search found at its site.", "r²SCAN": 0.79, "LAK": 0.82, "HSE06": 0.81}, {"member": "cell 1, site 98, O 129 (In4)", "r²SCAN": 0.0, "LAK": 0.03, "HSE06": 0.01}, {"member": "cell 2, site 136, O 126 (In4)", "r²SCAN": 0.33, "LAK": 0.31, "HSE06": 0.36}, {"member": "cell 2, site 167, O 88 (In2Ga)", "note": "Its form leaves a lasting rearrangement of the film.", "r²SCAN": 0.26, "LAK": 0.26, "HSE06": 0.26}, {"member": "cell 2, site 171, O 161 (In2GaZn)", "r²SCAN": 0.41, "LAK": 0.39, "HSE06": 0.41}, {"member": "cell 3, site 165, O 88 (In3Zn)", "r²SCAN": -0.09, "LAK": -0.11, "HSE06": -0.09}, {"member": "cell 3, site 166, O 108 (In2GaZn)", "r²SCAN": 0.89, "LAK": 0.9, "HSE06": 0.9}, {"member": "cell 3, site 84, O 146 (In2Ga)", "r²SCAN": 0.06, "LAK": 0.08, "HSE06": 0.06}, {"member": "cell 4, site 133, O 100 (In3Zn)", "r²SCAN": 0.4, "LAK": 0.41, "HSE06": 0.45}, {"member": "cell 4, site 168, O 80 (In3Ga)", "r²SCAN": 0.67, "LAK": 0.69, "HSE06": 0.72}, {"member": "cell 4, site 98, O 133 (In3)", "r²SCAN": 0.35, "LAK": 0.37, "HSE06": 0.38}, {"member": "cell 5, site 103, O 111 (In3Zn)", "r²SCAN": 0.98, "LAK": 0.99, "HSE06": 1.01}, {"member": "cell 5, site 151, O 144 (In2Ga)", "r²SCAN": 0.6, "LAK": 0.61, "HSE06": 0.61}, {"member": "cell 5, site 165, O 140 (In4)", "r²SCAN": 0.33, "LAK": 0.33, "HSE06": 0.34}, {"member": "cell 6, site 170, O 127 (In3)", "r²SCAN": -0.48, "LAK": -0.46, "HSE06": -0.47}, {"member": "cell 6, site 173, O 114 (In2Ga)", "r²SCAN": 0.51, "LAK": 0.52, "HSE06": 0.55}, {"member": "cell 6, site 86, O 162 (InGaZn2)", "r²SCAN": 0.57, "LAK": 0.56, "HSE06": 0.58}, {"member": "cell 7, site 106, O 135 (In4)", "r²SCAN": 0.06, "LAK": 0.08, "HSE06": 0.08}, {"member": "cell 7, site 169, O 151 (In2Zn)", "r²SCAN": 0.25, "LAK": 0.27, "HSE06": 0.26}]}, {"quantity": "the O 1s shift of the most changed O within 4 Å at charge −1 (with two electrons trapped on metals), with the hole, in eV", "methods_and_checks": ["Plane-wave PAW DFT in VASP 6.6.1, with the potentials In_d, Ga_d_GW, Zn, O and H, at 450 eV, in a periodic amorphous cell of about 72 metal atoms, made self-consistent at the one k-point (¼, ¼, ¼). Each run begins with a rough one in PBEsol, which in a charged cell gives a BRMIX warning, as it starts from neutral atoms. Every run is a single point at a structure that r²SCAN relaxed in our DFT code, in a cell that a learned potential had quenched. A defect's structure is a minimum from a search about one site. It needn't be the lowest there, nor its charge the stable one. The cell has one defect for about 100 O, and a uniform background cancels any charge. Its O are matched to the perfect film's by the least movement, which also names any vacant site, and a distance from the defect is from the nearest of that site and its H. r²SCAN and LAK are meta-GGAs, and HSE06 is a screened hybrid. A shift is a core electron's binding energy, as XPS sees it, less its element's mean in the perfect cell. An initial-state shift has no hole, and is that of the depth of r²SCAN's 1s level, for the metals too. A shift with the hole comes from the cost in total energy of taking an electron from one atom's O 1s, In 3d, Ga 2p or Zn 2p shell and out of the cell, while the valence electrons relax, without spin, and the atoms and the other core electrons are held. That cost less the 1s level's depth is set against its mean over eight O, or two atoms of that metal, drawn at random from the perfect cell, and the difference is added to the initial-state shift. A defect's cell is aligned with the perfect one on the levels of the half of the atoms that lie furthest from the defect. The atoms described are any hydroxyl's O, the nearest metal to any H on metal and, where electrons are trapped, the nearby metal or pair of metals whose spheres gain most s electrons in r²SCAN. Beside an H, those must also match the metals that hold the electrons in our DFT code. If that leaves no O or no metal, the most changed one is added, which is that within 4 Å whose 1s level the defect moves most, up or down. In, Ga and Zn count as bonded to O within 2.65, 2.35 and 2.5 Å, and to H within 2.45, 2.2 and 2.25, and H to O within 1.3. An initial-state shift can have the wrong sign beside a defect: in our first 450 or so defects, r²SCAN's hole added 0.4 to 1.0 eV at a hydroxyl, and took 0.3 to 1.0 eV from a metal with trapped electrons, 0.2 ± 0.1 from a hydride's metal and 0.1 ± 0.2 from an O beside a vacancy. Beside a charged defect that was alone, with no free carriers, the shifts would be roughly 0.2 eV higher for each positive charge and lower for each negative one, which can be 100% of them, and that isn't added. The few drawn atoms leave the zero of the shifts with a hole unsure by about 0.04 eV, or 8% of a shift of 0.5 eV. In five defects' cells, a cutoff of 600 eV or four k-points moved r²SCAN's shifts by at most 0.01 eV, or 2% of their mean size. Between gases, such shifts were within about 5% of those of PySCF with all electrons, though each metal had only two or three gases. No larger cell was tried, and no second code has repeated a film. Against hydroxyls' measured O 1s shifts in eight crystalline hydroxides and oxyhydroxides, r²SCAN's were 14% (0.16 eV) off on average, mostly too small, which passes our bar of 25%. LAK's and HSE06's were 12% off. In amorphous InGaZnO₄, ZnGa₂O₄ and ZnAl₂O₄, seven separations of O 1s from a metal's line, less the same in that metal's own oxide, were 92% (0.23 eV) off in r²SCAN, which misses that bar, though the sources themselves scatter by 0.1 to 0.3 eV. The shifts of metal–metal bonds in GaSe and InSe had the right sign and were 33% too small, but are too few for a test. No shift at a vacancy or a hydride was checked."], "members": [{"member": "cell 1, site 134, O 131 (In3Zn)", "note": "Its form is shallow in r²SCAN, and may ionise in a larger cell. Its form is of a sort that in HSE06 is almost never as stable as charge +1, except in Ga-rich films with no In. Its form relaxes to another structure in HSE06.", "r²SCAN": -0.04, "LAK": -0.03, "HSE06": -0.04}, {"member": "cell 1, site 140, O 159 (In3Ga)", "note": "Its form lies over another that a wider search found at its site. Its form is of a sort that in HSE06 is almost never as stable as charge +1, except in Ga-rich films with no In.", "r²SCAN": -0.25, "LAK": -0.25, "HSE06": -0.25}, {"member": "cell 1, site 140, from a later search, O 97 (In4)", "note": "Its form is shallow in r²SCAN, and may ionise in a larger cell. Its form is of a sort that in HSE06 is almost never as stable as charge +1, except in Ga-rich films with no In.", "r²SCAN": -0.44, "LAK": -0.43, "HSE06": -0.46}, {"member": "cell 1, site 98, O 129 (In4)", "note": "Its form is shallow in r²SCAN, and may ionise in a larger cell. Its form lies over another that a wider search found at its site. Its form is of a sort that in HSE06 is almost never as stable as charge +1, except in Ga-rich films with no In.", "r²SCAN": -0.37, "LAK": -0.36, "HSE06": -0.38}, {"member": "cell 1, site 98, from a later search, O 153 (In3Ga)", "note": "Its form is shallow in r²SCAN, and may ionise in a larger cell. Its form leaves a lasting rearrangement of the film. Its form is of a sort that in HSE06 is almost never as stable as charge +1, except in Ga-rich films with no In. Its form relaxes to another structure in HSE06.", "r²SCAN": 0.17, "LAK": 0.13, "HSE06": 0.17}, {"member": "cell 2, site 136, O 138 (InZn2)", "note": "Its form is shallow in r²SCAN, and may ionise in a larger cell. Its form lies over another that a wider search found at its site. Its form is of a sort that in HSE06 is almost never as stable as charge +1, except in Ga-rich films with no In.", "r²SCAN": -0.7, "LAK": -0.75, "HSE06": -0.76}, {"member": "cell 2, site 167, O 134 (In3Ga)", "note": "Its form is shallow in r²SCAN, and may ionise in a larger cell. Its form is of a sort that in HSE06 is almost never as stable as charge +1, except in Ga-rich films with no In.", "r²SCAN": 0.13, "LAK": 0.13, "HSE06": 0.13}, {"member": "cell 3, site 165, O 131 (In2Ga)", "note": "Its form is shallow in r²SCAN, and may ionise in a larger cell. Its form lies over another that a wider search found at its site. Its form is of a sort that in HSE06 is almost never as stable as charge +1, except in Ga-rich films with no In.", "r²SCAN": -0.4, "LAK": -0.43, "HSE06": -0.43}, {"member": "cell 3, site 84, O 74 (InZn2)", "note": "Its form leaves a lasting rearrangement of the film. Its form lies over another that a wider search found at its site. Its form is of a sort that in HSE06 is almost never as stable as charge +1, except in Ga-rich films with no In.", "r²SCAN": -0.5, "LAK": -0.5, "HSE06": -0.55}, {"member": "cell 4, site 133, O 170 (In3)", "note": "Its form is shallow in r²SCAN, and may ionise in a larger cell. Its form leaves a lasting rearrangement of the film. Its form lies over another that a wider search found at its site. Its form is of a sort that in HSE06 is almost never as stable as charge +1, except in Ga-rich films with no In.", "r²SCAN": -0.5, "LAK": -0.5, "HSE06": -0.5}, {"member": "cell 4, site 133, from a later search, O 162 (In2Zn)", "note": "Its form is shallow in r²SCAN, and may ionise in a larger cell. Its form is of a sort that in HSE06 is almost never as stable as charge +1, except in Ga-rich films with no In.", "r²SCAN": -0.73, "LAK": -0.72, "HSE06": -0.79}, {"member": "cell 4, site 168, O 146 (In3)", "note": "Its form is shallow in r²SCAN, and may ionise in a larger cell. Its form lies over another that a wider search found at its site. Its form is of a sort that in HSE06 is almost never as stable as charge +1, except in Ga-rich films with no In.", "r²SCAN": -0.96, "LAK": -0.99, "HSE06": -1.02}, {"member": "cell 4, site 98, O 133 (In3Ga)", "note": "Its form lies over another that a wider search found at its site. Its form is of a sort that in HSE06 is almost never as stable as charge +1, except in Ga-rich films with no In.", "r²SCAN": -0.44, "LAK": -0.46, "HSE06": -0.44}, {"member": "cell 5, site 103, O 160 (In3)", "note": "Its form leaves a lasting rearrangement of the film. Its form is of a sort that in HSE06 is almost never as stable as charge +1, except in Ga-rich films with no In.", "r²SCAN": -0.94, "LAK": -0.95, "HSE06": -0.99}, {"member": "cell 5, site 165, O 153 (In3)", "note": "Its form is shallow in r²SCAN, and may ionise in a larger cell. Its form lies over another that a wider search found at its site. Its form is of a sort that in HSE06 is almost never as stable as charge +1, except in Ga-rich films with no In.", "r²SCAN": -0.79, "LAK": -0.82, "HSE06": -0.83}, {"member": "cell 5, site 165, from a later search, O 124 (In4)", "note": "Its form is shallow in r²SCAN, and may ionise in a larger cell. Its form is of a sort that in HSE06 is almost never as stable as charge +1, except in Ga-rich films with no In.", "r²SCAN": -0.26, "LAK": -0.27, "HSE06": -0.27}, {"member": "cell 6, site 173, O 130 (In2Ga2)", "note": "Its form is shallow in r²SCAN, and may ionise in a larger cell. Its form leaves a lasting rearrangement of the film. Its form lies over another that a wider search found at its site. Its form is of a sort that in HSE06 is almost never as stable as charge +1, except in Ga-rich films with no In.", "r²SCAN": 0.69, "LAK": 0.68, "HSE06": 0.7}, {"member": "cell 6, site 173, from a later search, O 100 (In3Ga)", "note": "Its form lies over another that a wider search found at its site. Its form is of a sort that in HSE06 is almost never as stable as charge +1, except in Ga-rich films with no In.", "r²SCAN": 0.2, "LAK": 0.17, "HSE06": 0.23}, {"member": "cell 6, site 86, O 73 (In2Zn)", "note": "Its form is shallow in r²SCAN, and may ionise in a larger cell. Its form is of a sort that in HSE06 is almost never as stable as charge +1, except in Ga-rich films with no In.", "r²SCAN": -0.92, "LAK": -0.96, "HSE06": -1.01}, {"member": "cell 7, site 106, O 100 (In2Zn)", "note": "Its form leaves a lasting rearrangement of the film. Its form lies over another that a wider search found at its site. Its form is of a sort that in HSE06 is almost never as stable as charge +1, except in Ga-rich films with no In.", "r²SCAN": -0.77, "LAK": -0.8, "HSE06": -0.81}, {"note": "Its form is shallow in r²SCAN, and may ionise in a larger cell. Its form is of a sort that in HSE06 is almost never as stable as charge +1, except in Ga-rich films with no In.", "r²SCAN": 1.03, "LAK": 1.03, "HSE06": 1.06}, {"member": "cell 7, site 169, O 122 (In3)", "note": "Its form lies over another that a wider search found at its site. Its form is of a sort that in HSE06 is almost never as stable as charge +1, except in Ga-rich films with no In.", "r²SCAN": -0.82, "LAK": -0.86, "HSE06": -0.84}, {"member": "cell 7, site 169, from a later search, O 95 (In3)", "note": "Its form is shallow in r²SCAN, and may ionise in a larger cell. Its form is of a sort that in HSE06 is almost never as stable as charge +1, except in Ga-rich films with no In.", "r²SCAN": -0.38, "LAK": -0.39, "HSE06": -0.39}], "agreement": {"margin": 0.05, "all methods": {"on_each_member's_sign": {"agree": 22, "disagree": 0, "too_close_to_tell": 1}, "on_each_pair's_order": {"agree": 226, "disagree": 0, "too_close_to_tell": 27}}, "LAK against r²SCAN": {"on_each_member's_sign": {"agree": 22, "disagree": 0, "too_close_to_tell": 1}, "on_each_pair's_order": {"agree": 230, "disagree": 0, "too_close_to_tell": 23}, "mean_difference": -0.0148, "mean_absolute_difference_as_percent_of_the_mean_size": 3.4, "mean_absolute_difference_in_changes_between_members_as_percent_of_their_mean_size": 3.9}, "HSE06 against r²SCAN": {"on_each_member's_sign": {"agree": 22, "disagree": 0, "too_close_to_tell": 1}, "on_each_pair's_order": {"agree": 230, "disagree": 0, "too_close_to_tell": 23}, "mean_difference": -0.0209, "mean_absolute_difference_as_percent_of_the_mean_size": 5.0, "mean_absolute_difference_in_changes_between_members_as_percent_of_their_mean_size": 6.2}}}, {"quantity": "the In 3d shift of the nearest metal to an H on metal at charge +1, with the hole, in eV", "methods_and_checks": ["Plane-wave PAW DFT in VASP 6.6.1, with the potentials In_d, Ga_d_GW, Zn, O and H, at 450 eV, in a periodic amorphous cell of about 72 metal atoms, made self-consistent at the one k-point (¼, ¼, ¼). Each run begins with a rough one in PBEsol, which in a charged cell gives a BRMIX warning, as it starts from neutral atoms. Every run is a single point at a structure that r²SCAN relaxed in our DFT code, in a cell that a learned potential had quenched. A defect's structure is a minimum from a search about one site. It needn't be the lowest there, nor its charge the stable one. The cell has one defect for about 100 O, and a uniform background cancels any charge. Its O are matched to the perfect film's by the least movement, which also names any vacant site, and a distance from the defect is from the nearest of that site and its H. r²SCAN and LAK are meta-GGAs, and HSE06 is a screened hybrid. A shift is a core electron's binding energy, as XPS sees it, less its element's mean in the perfect cell. An initial-state shift has no hole, and is that of the depth of r²SCAN's 1s level, for the metals too. A shift with the hole comes from the cost in total energy of taking an electron from one atom's O 1s, In 3d, Ga 2p or Zn 2p shell and out of the cell, while the valence electrons relax, without spin, and the atoms and the other core electrons are held. That cost less the 1s level's depth is set against its mean over eight O, or two atoms of that metal, drawn at random from the perfect cell, and the difference is added to the initial-state shift. A defect's cell is aligned with the perfect one on the levels of the half of the atoms that lie furthest from the defect. The atoms described are any hydroxyl's O, the nearest metal to any H on metal and, where electrons are trapped, the nearby metal or pair of metals whose spheres gain most s electrons in r²SCAN. Beside an H, those must also match the metals that hold the electrons in our DFT code. If that leaves no O or no metal, the most changed one is added, which is that within 4 Å whose 1s level the defect moves most, up or down. In, Ga and Zn count as bonded to O within 2.65, 2.35 and 2.5 Å, and to H within 2.45, 2.2 and 2.25, and H to O within 1.3. An initial-state shift can have the wrong sign beside a defect: in our first 450 or so defects, r²SCAN's hole added 0.4 to 1.0 eV at a hydroxyl, and took 0.3 to 1.0 eV from a metal with trapped electrons, 0.2 ± 0.1 from a hydride's metal and 0.1 ± 0.2 from an O beside a vacancy. Beside a charged defect that was alone, with no free carriers, the shifts would be roughly 0.2 eV higher for each positive charge and lower for each negative one, which can be 100% of them, and that isn't added. The few drawn atoms leave the zero of the shifts with a hole unsure by about 0.04 eV, or 8% of a shift of 0.5 eV. In five defects' cells, a cutoff of 600 eV or four k-points moved r²SCAN's shifts by at most 0.01 eV, or 2% of their mean size. Between gases, such shifts were within about 5% of those of PySCF with all electrons, though each metal had only two or three gases. No larger cell was tried, and no second code has repeated a film. Against hydroxyls' measured O 1s shifts in eight crystalline hydroxides and oxyhydroxides, r²SCAN's were 14% (0.16 eV) off on average, mostly too small, which passes our bar of 25%. LAK's and HSE06's were 12% off. In amorphous InGaZnO₄, ZnGa₂O₄ and ZnAl₂O₄, seven separations of O 1s from a metal's line, less the same in that metal's own oxide, were 92% (0.23 eV) off in r²SCAN, which misses that bar, though the sources themselves scatter by 0.1 to 0.3 eV. The shifts of metal–metal bonds in GaSe and InSe had the right sign and were 33% too small, but are too few for a test. No shift at a vacancy or a hydride was checked."], "members": [{"member": "cell 1, site 98, In 0 (4 O and 1 H)", "r²SCAN": 0.27, "LAK": 0.26, "HSE06": 0.3}, {"member": "cell 2, site 136, In 31 (4 O and 1 H)", "r²SCAN": 0.09, "LAK": 0.09, "HSE06": 0.08}, {"member": "cell 2, site 167, In 29 (4 O and 1 H)", "note": "Its form leaves a lasting rearrangement of the film.", "r²SCAN": -0.06, "LAK": -0.07, "HSE06": -0.04}, {"member": "cell 2, site 171, In 19 (5 O and 1 H)", "r²SCAN": 0.14, "LAK": 0.15, "HSE06": 0.13}, {"member": "cell 3, site 165, In 15 (5 O and 1 H)", "r²SCAN": -0.09, "LAK": -0.09, "HSE06": -0.09}, {"member": "cell 3, site 84, In 10 (5 O and 1 H)", "r²SCAN": 0.49, "LAK": 0.54, "HSE06": 0.52}, {"member": "cell 4, site 168, In 0 (4 O and 1 H)", "r²SCAN": 0.27, "LAK": 0.28, "HSE06": 0.27}, {"member": "cell 4, site 98, In 22 (4 O and 1 H)", "r²SCAN": 0.19, "LAK": 0.19, "HSE06": 0.17}, {"member": "cell 5, site 103, In 22 (5 O and 1 H)", "r²SCAN": 0.28, "LAK": 0.29, "HSE06": 0.31}, {"member": "cell 5, site 165, In 43 (5 O and 1 H)", "r²SCAN": 0.19, "LAK": 0.19, "HSE06": 0.2}, {"member": "cell 6, site 170, In 2 (5 O and 1 H)", "r²SCAN": 0.33, "LAK": 0.34, "HSE06": 0.3}, {"member": "cell 6, site 86, In 46 (4 O and 1 H)", "r²SCAN": 0.35, "LAK": 0.33, "HSE06": 0.36}, {"member": "cell 7, site 106, In 19 (5 O and 1 H)", "r²SCAN": 0.06, "LAK": 0.0, "HSE06": 0.05}, {"member": "cell 7, site 169, In 1 (5 O and 1 H)", "r²SCAN": 0.19, "LAK": 0.15, "HSE06": 0.19}], "agreement": {"margin": 0.05, "all methods": {"on_each_member's_sign": {"agree": 12, "disagree": 0, "too_close_to_tell": 2}, "on_each_pair's_order": {"agree": 73, "disagree": 0, "too_close_to_tell": 18}}, "LAK against r²SCAN": {"on_each_member's_sign": {"agree": 13, "disagree": 0, "too_close_to_tell": 1}, "on_each_pair's_order": {"agree": 75, "disagree": 0, "too_close_to_tell": 16}, "mean_difference": -0.00357, "mean_absolute_difference_as_percent_of_the_mean_size": 7.7, "mean_absolute_difference_in_changes_between_members_as_percent_of_their_mean_size": 14.9}, "HSE06 against r²SCAN": {"on_each_member's_sign": {"agree": 12, "disagree": 0, "too_close_to_tell": 2}, "on_each_pair's_order": {"agree": 74, "disagree": 0, "too_close_to_tell": 17}, "mean_difference": 0.00357, "mean_absolute_difference_as_percent_of_the_mean_size": 7.0, "mean_absolute_difference_in_changes_between_members_as_percent_of_their_mean_size": 12.2}}}, {"quantity": "the In 3d shift of the nearest metal to an H on metal at charge −1 (with two electrons trapped on metals), with the hole, in eV", "methods_and_checks": ["Plane-wave PAW DFT in VASP 6.6.1, with the potentials In_d, Ga_d_GW, Zn, O and H, at 450 eV, in a periodic amorphous cell of about 72 metal atoms, made self-consistent at the one k-point (¼, ¼, ¼). Each run begins with a rough one in PBEsol, which in a charged cell gives a BRMIX warning, as it starts from neutral atoms. Every run is a single point at a structure that r²SCAN relaxed in our DFT code, in a cell that a learned potential had quenched. A defect's structure is a minimum from a search about one site. It needn't be the lowest there, nor its charge the stable one. The cell has one defect for about 100 O, and a uniform background cancels any charge. Its O are matched to the perfect film's by the least movement, which also names any vacant site, and a distance from the defect is from the nearest of that site and its H. r²SCAN and LAK are meta-GGAs, and HSE06 is a screened hybrid. A shift is a core electron's binding energy, as XPS sees it, less its element's mean in the perfect cell. An initial-state shift has no hole, and is that of the depth of r²SCAN's 1s level, for the metals too. A shift with the hole comes from the cost in total energy of taking an electron from one atom's O 1s, In 3d, Ga 2p or Zn 2p shell and out of the cell, while the valence electrons relax, without spin, and the atoms and the other core electrons are held. That cost less the 1s level's depth is set against its mean over eight O, or two atoms of that metal, drawn at random from the perfect cell, and the difference is added to the initial-state shift. A defect's cell is aligned with the perfect one on the levels of the half of the atoms that lie furthest from the defect. The atoms described are any hydroxyl's O, the nearest metal to any H on metal and, where electrons are trapped, the nearby metal or pair of metals whose spheres gain most s electrons in r²SCAN. Beside an H, those must also match the metals that hold the electrons in our DFT code. If that leaves no O or no metal, the most changed one is added, which is that within 4 Å whose 1s level the defect moves most, up or down. In, Ga and Zn count as bonded to O within 2.65, 2.35 and 2.5 Å, and to H within 2.45, 2.2 and 2.25, and H to O within 1.3. An initial-state shift can have the wrong sign beside a defect: in our first 450 or so defects, r²SCAN's hole added 0.4 to 1.0 eV at a hydroxyl, and took 0.3 to 1.0 eV from a metal with trapped electrons, 0.2 ± 0.1 from a hydride's metal and 0.1 ± 0.2 from an O beside a vacancy. Beside a charged defect that was alone, with no free carriers, the shifts would be roughly 0.2 eV higher for each positive charge and lower for each negative one, which can be 100% of them, and that isn't added. The few drawn atoms leave the zero of the shifts with a hole unsure by about 0.04 eV, or 8% of a shift of 0.5 eV. In five defects' cells, a cutoff of 600 eV or four k-points moved r²SCAN's shifts by at most 0.01 eV, or 2% of their mean size. Between gases, such shifts were within about 5% of those of PySCF with all electrons, though each metal had only two or three gases. No larger cell was tried, and no second code has repeated a film. Against hydroxyls' measured O 1s shifts in eight crystalline hydroxides and oxyhydroxides, r²SCAN's were 14% (0.16 eV) off on average, mostly too small, which passes our bar of 25%. LAK's and HSE06's were 12% off. In amorphous InGaZnO₄, ZnGa₂O₄ and ZnAl₂O₄, seven separations of O 1s from a metal's line, less the same in that metal's own oxide, were 92% (0.23 eV) off in r²SCAN, which misses that bar, though the sources themselves scatter by 0.1 to 0.3 eV. The shifts of metal–metal bonds in GaSe and InSe had the right sign and were 33% too small, but are too few for a test. No shift at a vacancy or a hydride was checked."], "members": [{"member": "cell 1, site 98, In 7 (5 O and 1 H)", "note": "Its form is shallow in r²SCAN, and may ionise in a larger cell. Its form lies over another that a wider search found at its site. Its form is of a sort that in HSE06 is almost never as stable as charge +1, except in Ga-rich films with no In.", "r²SCAN": 0.17, "LAK": 0.21, "HSE06": 0.16}, {"member": "cell 1, site 98, from a later search, In 12 (4 O and 1 H)", "note": "Its form is shallow in r²SCAN, and may ionise in a larger cell. Its form leaves a lasting rearrangement of the film. Its form is of a sort that in HSE06 is almost never as stable as charge +1, except in Ga-rich films with no In. Its form relaxes to another structure in HSE06.", "r²SCAN": -0.02, "LAK": 0.0, "HSE06": -0.01}, {"member": "cell 2, site 136, In 31 (5 O and 1 H)", "note": "Its form is shallow in r²SCAN, and may ionise in a larger cell. Its form lies over another that a wider search found at its site. Its form is of a sort that in HSE06 is almost never as stable as charge +1, except in Ga-rich films with no In.", "r²SCAN": -0.07, "LAK": -0.06, "HSE06": -0.09}, {"member": "cell 3, site 165, In 15 (5 O and 1 H)", "note": "Its form is shallow in r²SCAN, and may ionise in a larger cell. Its form lies over another that a wider search found at its site. Its form is of a sort that in HSE06 is almost never as stable as charge +1, except in Ga-rich films with no In.", "r²SCAN": -0.24, "LAK": -0.25, "HSE06": -0.25}, {"member": "cell 3, site 84, In 10 (3 O and 1 H)", "note": "Its form leaves a lasting rearrangement of the film. Its form lies over another that a wider search found at its site. Its form is of a sort that in HSE06 is almost never as stable as charge +1, except in Ga-rich films with no In.", "r²SCAN": 0.21, "LAK": 0.22, "HSE06": 0.23}, {"member": "cell 5, site 103, In 22 (5 O and 1 H)", "note": "Its form leaves a lasting rearrangement of the film. Its form is of a sort that in HSE06 is almost never as stable as charge +1, except in Ga-rich films with no In.", "r²SCAN": -0.04, "LAK": -0.04, "HSE06": -0.03}, {"member": "cell 5, site 165, In 20 (4 O and 1 H)", "note": "Its form is shallow in r²SCAN, and may ionise in a larger cell. Its form lies over another that a wider search found at its site. Its form is of a sort that in HSE06 is almost never as stable as charge +1, except in Ga-rich films with no In.", "r²SCAN": -0.02, "LAK": 0.0, "HSE06": -0.04}, {"member": "cell 5, site 165, from a later search, In 43 (5 O and 1 H)", "note": "Its form is shallow in r²SCAN, and may ionise in a larger cell. Its form is of a sort that in HSE06 is almost never as stable as charge +1, except in Ga-rich films with no In.", "r²SCAN": -0.08, "LAK": -0.11, "HSE06": -0.11}, {"member": "cell 6, site 173, In 29 (5 O and 1 H)", "note": "Its form is shallow in r²SCAN, and may ionise in a larger cell. Its form leaves a lasting rearrangement of the film. Its form lies over another that a wider search found at its site. Its form is of a sort that in HSE06 is almost never as stable as charge +1, except in Ga-rich films with no In.", "r²SCAN": 0.04, "LAK": 0.04, "HSE06": 0.0}, {"member": "cell 7, site 106, In 16 (4 O and 1 H)", "note": "Its form leaves a lasting rearrangement of the film. Its form lies over another that a wider search found at its site. Its form is of a sort that in HSE06 is almost never as stable as charge +1, except in Ga-rich films with no In.", "r²SCAN": -0.15, "LAK": -0.2, "HSE06": -0.17}, {"note": "Its form is shallow in r²SCAN, and may ionise in a larger cell. Its form is of a sort that in HSE06 is almost never as stable as charge +1, except in Ga-rich films with no In.", "r²SCAN": -0.23, "LAK": -0.28, "HSE06": -0.27}, {"member": "cell 7, site 169, In 1 (5 O and 1 H)", "note": "Its form lies over another that a wider search found at its site. Its form is of a sort that in HSE06 is almost never as stable as charge +1, except in Ga-rich films with no In.", "r²SCAN": -0.16, "LAK": -0.2, "HSE06": -0.18}, {"member": "cell 7, site 169, from a later search, In 33 (4 O and 1 H)", "note": "Its form is shallow in r²SCAN, and may ionise in a larger cell. Its form is of a sort that in HSE06 is almost never as stable as charge +1, except in Ga-rich films with no In.", "r²SCAN": 0.25, "LAK": 0.23, "HSE06": 0.26}], "agreement": {"margin": 0.05, "all methods": {"on_each_member's_sign": {"agree": 9, "disagree": 0, "too_close_to_tell": 4}, "on_each_pair's_order": {"agree": 60, "disagree": 0, "too_close_to_tell": 18}}, "LAK against r²SCAN": {"on_each_member's_sign": {"agree": 9, "disagree": 0, "too_close_to_tell": 4}, "on_each_pair's_order": {"agree": 61, "disagree": 0, "too_close_to_tell": 17}, "mean_difference": -0.00769, "mean_absolute_difference_as_percent_of_the_mean_size": 17.9, "mean_absolute_difference_in_changes_between_members_as_percent_of_their_mean_size": 18.3}, "HSE06 against r²SCAN": {"on_each_member's_sign": {"agree": 9, "disagree": 0, "too_close_to_tell": 4}, "on_each_pair's_order": {"agree": 63, "disagree": 0, "too_close_to_tell": 15}, "mean_difference": -0.0123, "mean_absolute_difference_as_percent_of_the_mean_size": 15.5, "mean_absolute_difference_in_changes_between_members_as_percent_of_their_mean_size": 12.4}}}, {"quantity": "the Zn 2p shift of the nearest metal to an H on metal at charge −1 (with two electrons trapped on metals), with the hole, in eV", "methods_and_checks": ["Plane-wave PAW DFT in VASP 6.6.1, with the potentials In_d, Ga_d_GW, Zn, O and H, at 450 eV, in a periodic amorphous cell of about 72 metal atoms, made self-consistent at the one k-point (¼, ¼, ¼). Each run begins with a rough one in PBEsol, which in a charged cell gives a BRMIX warning, as it starts from neutral atoms. Every run is a single point at a structure that r²SCAN relaxed in our DFT code, in a cell that a learned potential had quenched. A defect's structure is a minimum from a search about one site. It needn't be the lowest there, nor its charge the stable one. The cell has one defect for about 100 O, and a uniform background cancels any charge. Its O are matched to the perfect film's by the least movement, which also names any vacant site, and a distance from the defect is from the nearest of that site and its H. r²SCAN and LAK are meta-GGAs, and HSE06 is a screened hybrid. A shift is a core electron's binding energy, as XPS sees it, less its element's mean in the perfect cell. An initial-state shift has no hole, and is that of the depth of r²SCAN's 1s level, for the metals too. A shift with the hole comes from the cost in total energy of taking an electron from one atom's O 1s, In 3d, Ga 2p or Zn 2p shell and out of the cell, while the valence electrons relax, without spin, and the atoms and the other core electrons are held. That cost less the 1s level's depth is set against its mean over eight O, or two atoms of that metal, drawn at random from the perfect cell, and the difference is added to the initial-state shift. A defect's cell is aligned with the perfect one on the levels of the half of the atoms that lie furthest from the defect. The atoms described are any hydroxyl's O, the nearest metal to any H on metal and, where electrons are trapped, the nearby metal or pair of metals whose spheres gain most s electrons in r²SCAN. Beside an H, those must also match the metals that hold the electrons in our DFT code. If that leaves no O or no metal, the most changed one is added, which is that within 4 Å whose 1s level the defect moves most, up or down. In, Ga and Zn count as bonded to O within 2.65, 2.35 and 2.5 Å, and to H within 2.45, 2.2 and 2.25, and H to O within 1.3. An initial-state shift can have the wrong sign beside a defect: in our first 450 or so defects, r²SCAN's hole added 0.4 to 1.0 eV at a hydroxyl, and took 0.3 to 1.0 eV from a metal with trapped electrons, 0.2 ± 0.1 from a hydride's metal and 0.1 ± 0.2 from an O beside a vacancy. Beside a charged defect that was alone, with no free carriers, the shifts would be roughly 0.2 eV higher for each positive charge and lower for each negative one, which can be 100% of them, and that isn't added. The few drawn atoms leave the zero of the shifts with a hole unsure by about 0.04 eV, or 8% of a shift of 0.5 eV. In five defects' cells, a cutoff of 600 eV or four k-points moved r²SCAN's shifts by at most 0.01 eV, or 2% of their mean size. Between gases, such shifts were within about 5% of those of PySCF with all electrons, though each metal had only two or three gases. No larger cell was tried, and no second code has repeated a film. Against hydroxyls' measured O 1s shifts in eight crystalline hydroxides and oxyhydroxides, r²SCAN's were 14% (0.16 eV) off on average, mostly too small, which passes our bar of 25%. LAK's and HSE06's were 12% off. In amorphous InGaZnO₄, ZnGa₂O₄ and ZnAl₂O₄, seven separations of O 1s from a metal's line, less the same in that metal's own oxide, were 92% (0.23 eV) off in r²SCAN, which misses that bar, though the sources themselves scatter by 0.1 to 0.3 eV. The shifts of metal–metal bonds in GaSe and InSe had the right sign and were 33% too small, but are too few for a test. No shift at a vacancy or a hydride was checked."], "members": [{"member": "cell 4, site 133, Zn 65 (4 O and 1 H)", "note": "Its form is shallow in r²SCAN, and may ionise in a larger cell. Its form leaves a lasting rearrangement of the film. Its form lies over another that a wider search found at its site. Its form is of a sort that in HSE06 is almost never as stable as charge +1, except in Ga-rich films with no In.", "r²SCAN": 0.53, "LAK": 0.53, "HSE06": 0.52}, {"member": "cell 4, site 133, from a later search, Zn 65 (3 O and 1 H)", "note": "Its form is shallow in r²SCAN, and may ionise in a larger cell. Its form is of a sort that in HSE06 is almost never as stable as charge +1, except in Ga-rich films with no In.", "r²SCAN": 0.05, "LAK": -0.03, "HSE06": -0.03}, {"member": "cell 4, site 168, Zn 70 (4 O and 1 H)", "note": "Its form is shallow in r²SCAN, and may ionise in a larger cell. Its form lies over another that a wider search found at its site. Its form is of a sort that in HSE06 is almost never as stable as charge +1, except in Ga-rich films with no In.", "r²SCAN": 0.01, "LAK": 0.02, "HSE06": -0.04}, {"member": "cell 4, site 98, Zn 62 (3 O and 1 H)", "note": "Its form lies over another that a wider search found at its site. Its form is of a sort that in HSE06 is almost never as stable as charge +1, except in Ga-rich films with no In.", "r²SCAN": -0.33, "LAK": -0.41, "HSE06": -0.37}, {"member": "cell 6, site 173, from a later search, Zn 70 (3 O and 1 H)", "note": "Its form lies over another that a wider search found at its site. Its form is of a sort that in HSE06 is almost never as stable as charge +1, except in Ga-rich films with no In.", "r²SCAN": -0.31, "LAK": -0.4, "HSE06": -0.35}, {"member": "cell 6, site 86, Zn 62 (3 O and 1 H)", "note": "Its form is shallow in r²SCAN, and may ionise in a larger cell. Its form is of a sort that in HSE06 is almost never as stable as charge +1, except in Ga-rich films with no In.", "r²SCAN": -0.36, "LAK": -0.46, "HSE06": -0.4}], "agreement": {"margin": 0.05, "all methods": {"on_each_member's_sign": {"agree": 4, "disagree": 0, "too_close_to_tell": 2}, "on_each_pair's_order": {"agree": 11, "disagree": 0, "too_close_to_tell": 4}}, "LAK against r²SCAN": {"on_each_member's_sign": {"agree": 4, "disagree": 0, "too_close_to_tell": 2}, "on_each_pair's_order": {"agree": 11, "disagree": 0, "too_close_to_tell": 4}, "mean_difference": -0.0567, "mean_absolute_difference_as_percent_of_the_mean_size": 22.6, "mean_absolute_difference_in_changes_between_members_as_percent_of_their_mean_size": 13.9}, "HSE06 against r²SCAN": {"on_each_member's_sign": {"agree": 4, "disagree": 0, "too_close_to_tell": 2}, "on_each_pair's_order": {"agree": 11, "disagree": 0, "too_close_to_tell": 4}, "mean_difference": -0.0433, "mean_absolute_difference_as_percent_of_the_mean_size": 16.4, "mean_absolute_difference_in_changes_between_members_as_percent_of_their_mean_size": 6.4}}}]}